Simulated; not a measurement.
{"series": "XPS shifts: added H atoms in amorphous In–Ga–Zn oxide (In:Ga:Zn = 2:2:1)", "what_changes": "the site", "about": "These values are gathered from the members' own records, and the series may have further members that aren't given here. A pair of members is compared in the methods that have both. The methods disagree on it if two put it in opposite orders, each by more than any stated margin, and it's otherwise too close to tell if one is within that margin. Signs are counted likewise. A percentage is null where the mean size is within the margin. Agreement between methods doesn't show that they're right.", "quantities": [{"quantity": "the change from the perfect film in the mean initial-state shift of the O within 4 Å of the defect at charge −1, in eV", "methods_and_checks": ["Plane-wave PAW DFT in VASP 6.6.1, with the potentials In_d, Ga_d_GW, Zn, O and H, at 450 eV, in a periodic amorphous cell of about 72 metal atoms, made self-consistent at the one k-point (¼, ¼, ¼). Each run begins with a rough one in PBEsol, which in a charged cell gives a BRMIX warning, as it starts from neutral atoms. Every run is a single point at a structure that r²SCAN relaxed in our DFT code, in a cell that a learned potential had quenched. A defect's structure is a minimum from a search about one site. It needn't be the lowest there, nor its charge the stable one. Its O are matched to the perfect film's by the least movement, which also names any vacant site, and a distance from the defect is from the nearest of that site and its H. r²SCAN and LAK are meta-GGAs, and HSE06 is a screened hybrid. A shift is a core electron's binding energy, as XPS sees it, less its element's mean in the perfect cell. An initial-state shift has no hole, and is that of the depth of r²SCAN's 1s level, for the metals too. A shift with the hole comes from the cost in total energy of taking an electron from one atom's O 1s, In 3d, Ga 2p or Zn 2p shell and out of the cell, while the valence electrons relax, without spin, and the atoms and the other core electrons are held. That cost less the 1s level's depth is set against its mean over eight O, or two atoms of that metal, drawn at random from the perfect cell, and the difference is added to the initial-state shift. A defect's cell is aligned with the perfect one on the levels of the half of the atoms that lie furthest from the defect. The atoms described are any hydroxyl's O, the nearest metal to any H on metal and, where electrons are trapped, the nearby metal or pair of metals whose spheres gain most s electrons in r²SCAN. Beside an H, those must also match the metals that hold the electrons in our DFT code. If that leaves no O or no metal, the most changed one is added, which is that within 4 Å whose 1s level the defect moves most, up or down. In, Ga and Zn count as bonded to O within 2.65, 2.35 and 2.5 Å, and to H within 2.45, 2.2 and 2.25, and H to O within 1.3. An initial-state shift can have the wrong sign beside a defect: in our first 450 or so defects, r²SCAN's hole added 0.4 to 1.0 eV at a hydroxyl, and took 0.3 to 1.0 eV from a metal with trapped electrons, 0.2 ± 0.1 from a hydride's metal and 0.1 ± 0.2 from an O beside a vacancy. The few drawn atoms leave the zero of the shifts with a hole unsure by about 0.04 eV, or 8% of a shift of 0.5 eV. In five defects' cells, a cutoff of 600 eV or four k-points moved r²SCAN's shifts by at most 0.01 eV, or 2% of their mean size. Between gases, such shifts were within about 5% of those of PySCF with all electrons, though each metal had only two or three gases. No larger cell was tried, and no second code has repeated a film. Against hydroxyls' measured O 1s shifts in eight crystalline hydroxides and oxyhydroxides, r²SCAN's were 14% (0.16 eV) off on average, mostly too small, which passes our bar of 25%. LAK's and HSE06's were 12% off. In amorphous InGaZnO₄, ZnGa₂O₄ and ZnAl₂O₄, seven separations of O 1s from a metal's line, less the same in that metal's own oxide, were 92% (0.23 eV) off in r²SCAN, which misses that bar, though the sources themselves scatter by 0.1 to 0.3 eV. The shifts of metal–metal bonds in GaSe and InSe had the right sign and were 33% too small, but are too few for a test. No shift at a vacancy or a hydride was checked."], "members": [{"member": "cell 1, site 134", "note": "Its form is of a sort that usually isn't the lowest at this charge."}, {"member": "cell 1, site 137", "note": "Its form is of a sort that usually isn't the lowest at this charge.", "r²SCAN": -0.12}, {"member": "cell 1, site 86", "note": "Its form is of a sort that usually isn't the lowest at this charge.", "r²SCAN": -0.22}, {"member": "cell 1, site 90", "note": "Its form is of a sort that usually isn't the lowest at this charge."}, {"member": "cell 2, site 108", "note": "Its form leaves a lasting rearrangement of the film. Its form is of a sort that usually isn't the lowest at this charge.", "r²SCAN": 0.16}, {"member": "cell 2, site 127", "note": "Its form is of a sort that usually isn't the lowest at this charge. Its form relaxes to another structure in HSE06.", "r²SCAN": -0.23}, {"member": "cell 2, site 139", "note": "Its form is of a sort that usually isn't the lowest at this charge."}, {"member": "cell 2, site 91", "note": "Its form leaves a lasting rearrangement of the film. Its form is of a sort that usually isn't the lowest at this charge.", "r²SCAN": -0.09}, {"member": "cell 3, site 160", "note": "Its form is of a sort that usually isn't the lowest at this charge.", "r²SCAN": -0.16}, {"member": "cell 3, site 164", "note": "Its form is of a sort that usually isn't the lowest at this charge.", "r²SCAN": -0.23}, {"member": "cell 3, site 73", "note": "Its form is of a sort that usually isn't the lowest at this charge.", "r²SCAN": -0.09}, {"member": "cell 3, site 80", "note": "Its form leaves a lasting rearrangement of the film. Its form is of a sort that usually isn't the lowest at this charge.", "r²SCAN": -0.02}, {"member": "cell 4, site 114", "note": "Its form leaves a lasting rearrangement of the film. Its form is of a sort that usually isn't the lowest at this charge.", "r²SCAN": -0.18}, {"member": "cell 4, site 126", "note": "Its form leaves a lasting rearrangement of the film. Its form is of a sort that usually isn't the lowest at this charge.", "r²SCAN": 0.0}, {"member": "cell 4, site 142", "note": "Its form is of a sort that usually isn't the lowest at this charge.", "r²SCAN": -0.1}, {"member": "cell 4, site 80", "note": "Its form is of a sort that usually isn't the lowest at this charge."}, {"member": "cell 5, site 118", "note": "Its form is of a sort that usually isn't the lowest at this charge.", "r²SCAN": -0.18}, {"member": "cell 5, site 70", "note": "Its form leaves a lasting rearrangement of the film. Its form is of a sort that usually isn't the lowest at this charge.", "r²SCAN": 0.01}, {"member": "cell 5, site 84", "note": "Its form is of a sort that usually isn't the lowest at this charge."}, {"member": "cell 5, site 90", "note": "Its form leaves a lasting rearrangement of the film. Its form is of a sort that usually isn't the lowest at this charge.", "r²SCAN": -0.01}, {"member": "cell 6, site 107", "note": "Its form is of a sort that usually isn't the lowest at this charge.", "r²SCAN": -0.08}, {"member": "cell 6, site 159", "note": "Its form is of a sort that usually isn't the lowest at this charge.", "r²SCAN": -0.04}, {"member": "cell 6, site 74", "note": "Its form leaves a lasting rearrangement of the film. Its form is of a sort that usually isn't the lowest at this charge.", "r²SCAN": -0.1}, {"member": "cell 6, site 84", "note": "Its form leaves a lasting rearrangement of the film. Its form is of a sort that usually isn't the lowest at this charge."}, {"member": "cell 7, site 144", "note": "Its form is of a sort that usually isn't the lowest at this charge.", "r²SCAN": -0.21}, {"member": "cell 7, site 156", "note": "Its form is of a sort that usually isn't the lowest at this charge.", "r²SCAN": -0.06}, {"member": "cell 7, site 162", "note": "Its form is of a sort that usually isn't the lowest at this charge.", "r²SCAN": -0.22}, {"member": "cell 7, site 88", "note": "Its form leaves a lasting rearrangement of the film. Its form is of a sort that usually isn't the lowest at this charge.", "r²SCAN": -0.1}, {"member": "cell 8, site 118", "note": "Its form is of a sort that usually isn't the lowest at this charge.", "r²SCAN": -0.05}, {"member": "cell 8, site 157", "note": "Its form is of a sort that usually isn't the lowest at this charge.", "r²SCAN": 0.03}, {"member": "cell 8, site 164", "note": "Its form leaves a lasting rearrangement of the film. Its form is of a sort that usually isn't the lowest at this charge.", "r²SCAN": -0.1}, {"member": "cell 8, site 84", "note": "Its form leaves a lasting rearrangement of the film. Its form is of a sort that usually isn't the lowest at this charge.", "r²SCAN": -0.02}]}, {"quantity": "the change from the perfect film in the number of the cell's O with an initial-state shift of over +0.8 eV at charge −1", "methods_and_checks": ["Plane-wave PAW DFT in VASP 6.6.1, with the potentials In_d, Ga_d_GW, Zn, O and H, at 450 eV, in a periodic amorphous cell of about 72 metal atoms, made self-consistent at the one k-point (¼, ¼, ¼). Each run begins with a rough one in PBEsol, which in a charged cell gives a BRMIX warning, as it starts from neutral atoms. Every run is a single point at a structure that r²SCAN relaxed in our DFT code, in a cell that a learned potential had quenched. A defect's structure is a minimum from a search about one site. It needn't be the lowest there, nor its charge the stable one. Its O are matched to the perfect film's by the least movement, which also names any vacant site, and a distance from the defect is from the nearest of that site and its H. r²SCAN and LAK are meta-GGAs, and HSE06 is a screened hybrid. A shift is a core electron's binding energy, as XPS sees it, less its element's mean in the perfect cell. An initial-state shift has no hole, and is that of the depth of r²SCAN's 1s level, for the metals too. A shift with the hole comes from the cost in total energy of taking an electron from one atom's O 1s, In 3d, Ga 2p or Zn 2p shell and out of the cell, while the valence electrons relax, without spin, and the atoms and the other core electrons are held. That cost less the 1s level's depth is set against its mean over eight O, or two atoms of that metal, drawn at random from the perfect cell, and the difference is added to the initial-state shift. A defect's cell is aligned with the perfect one on the levels of the half of the atoms that lie furthest from the defect. The atoms described are any hydroxyl's O, the nearest metal to any H on metal and, where electrons are trapped, the nearby metal or pair of metals whose spheres gain most s electrons in r²SCAN. Beside an H, those must also match the metals that hold the electrons in our DFT code. If that leaves no O or no metal, the most changed one is added, which is that within 4 Å whose 1s level the defect moves most, up or down. In, Ga and Zn count as bonded to O within 2.65, 2.35 and 2.5 Å, and to H within 2.45, 2.2 and 2.25, and H to O within 1.3. An initial-state shift can have the wrong sign beside a defect: in our first 450 or so defects, r²SCAN's hole added 0.4 to 1.0 eV at a hydroxyl, and took 0.3 to 1.0 eV from a metal with trapped electrons, 0.2 ± 0.1 from a hydride's metal and 0.1 ± 0.2 from an O beside a vacancy. The few drawn atoms leave the zero of the shifts with a hole unsure by about 0.04 eV, or 8% of a shift of 0.5 eV. In five defects' cells, a cutoff of 600 eV or four k-points moved r²SCAN's shifts by at most 0.01 eV, or 2% of their mean size. Between gases, such shifts were within about 5% of those of PySCF with all electrons, though each metal had only two or three gases. No larger cell was tried, and no second code has repeated a film. Against hydroxyls' measured O 1s shifts in eight crystalline hydroxides and oxyhydroxides, r²SCAN's were 14% (0.16 eV) off on average, mostly too small, which passes our bar of 25%. LAK's and HSE06's were 12% off. In amorphous InGaZnO₄, ZnGa₂O₄ and ZnAl₂O₄, seven separations of O 1s from a metal's line, less the same in that metal's own oxide, were 92% (0.23 eV) off in r²SCAN, which misses that bar, though the sources themselves scatter by 0.1 to 0.3 eV. The shifts of metal–metal bonds in GaSe and InSe had the right sign and were 33% too small, but are too few for a test. No shift at a vacancy or a hydride was checked."], "members": [{"member": "cell 1, site 134", "note": "Its form is of a sort that usually isn't the lowest at this charge.", "r²SCAN": -1.0}, {"member": "cell 1, site 137", "note": "Its form is of a sort that usually isn't the lowest at this charge.", "r²SCAN": -2.0}, {"member": "cell 1, site 86", "note": "Its form is of a sort that usually isn't the lowest at this charge.", "r²SCAN": 0.0}, {"member": "cell 1, site 90", "note": "Its form is of a sort that usually isn't the lowest at this charge.", "r²SCAN": 0.0}, {"member": "cell 2, site 108", "note": "Its form leaves a lasting rearrangement of the film. Its form is of a sort that usually isn't the lowest at this charge.", "r²SCAN": 0.0}, {"member": "cell 2, site 127", "note": "Its form is of a sort that usually isn't the lowest at this charge. Its form relaxes to another structure in HSE06.", "r²SCAN": -1.0}, {"member": "cell 2, site 139", "note": "Its form is of a sort that usually isn't the lowest at this charge.", "r²SCAN": -1.0}, {"member": "cell 2, site 91", "note": "Its form leaves a lasting rearrangement of the film. Its form is of a sort that usually isn't the lowest at this charge.", "r²SCAN": -1.0}, {"member": "cell 3, site 160", "note": "Its form is of a sort that usually isn't the lowest at this charge.", "r²SCAN": 0.0}, {"member": "cell 3, site 164", "note": "Its form is of a sort that usually isn't the lowest at this charge.", "r²SCAN": 0.0}, {"member": "cell 3, site 73", "note": "Its form is of a sort that usually isn't the lowest at this charge.", "r²SCAN": 1.0}, {"member": "cell 3, site 80", "note": "Its form leaves a lasting rearrangement of the film. Its form is of a sort that usually isn't the lowest at this charge.", "r²SCAN": 0.0}, {"member": "cell 4, site 114", "note": "Its form leaves a lasting rearrangement of the film. Its form is of a sort that usually isn't the lowest at this charge.", "r²SCAN": 0.0}, {"member": "cell 4, site 126", "note": "Its form leaves a lasting rearrangement of the film. Its form is of a sort that usually isn't the lowest at this charge.", "r²SCAN": -1.0}, {"member": "cell 4, site 142", "note": "Its form is of a sort that usually isn't the lowest at this charge.", "r²SCAN": 0.0}, {"member": "cell 4, site 80", "note": "Its form is of a sort that usually isn't the lowest at this charge.", "r²SCAN": 0.0}, {"member": "cell 5, site 118", "note": "Its form is of a sort that usually isn't the lowest at this charge.", "r²SCAN": 1.0}, {"member": "cell 5, site 70", "note": "Its form leaves a lasting rearrangement of the film. Its form is of a sort that usually isn't the lowest at this charge.", "r²SCAN": 0.0}, {"member": "cell 5, site 84", "note": "Its form is of a sort that usually isn't the lowest at this charge.", "r²SCAN": -2.0}, {"member": "cell 5, site 90", "note": "Its form leaves a lasting rearrangement of the film. Its form is of a sort that usually isn't the lowest at this charge.", "r²SCAN": -1.0}, {"member": "cell 6, site 107", "note": "Its form is of a sort that usually isn't the lowest at this charge.", "r²SCAN": -1.0}, {"member": "cell 6, site 159", "note": "Its form is of a sort that usually isn't the lowest at this charge.", "r²SCAN": -1.0}, {"member": "cell 6, site 74", "note": "Its form leaves a lasting rearrangement of the film. Its form is of a sort that usually isn't the lowest at this charge.", "r²SCAN": 0.0}, {"member": "cell 6, site 84", "note": "Its form leaves a lasting rearrangement of the film. Its form is of a sort that usually isn't the lowest at this charge.", "r²SCAN": -2.0}, {"member": "cell 7, site 144", "note": "Its form is of a sort that usually isn't the lowest at this charge.", "r²SCAN": -1.0}, {"member": "cell 7, site 156", "note": "Its form is of a sort that usually isn't the lowest at this charge.", "r²SCAN": 0.0}, {"member": "cell 7, site 162", "note": "Its form is of a sort that usually isn't the lowest at this charge.", "r²SCAN": 1.0}, {"member": "cell 7, site 88", "note": "Its form leaves a lasting rearrangement of the film. Its form is of a sort that usually isn't the lowest at this charge.", "r²SCAN": -1.0}, {"member": "cell 8, site 118", "note": "Its form is of a sort that usually isn't the lowest at this charge.", "r²SCAN": 0.0}, {"member": "cell 8, site 157", "note": "Its form is of a sort that usually isn't the lowest at this charge.", "r²SCAN": 1.0}, {"member": "cell 8, site 164", "note": "Its form leaves a lasting rearrangement of the film. Its form is of a sort that usually isn't the lowest at this charge.", "r²SCAN": 0.0}, {"member": "cell 8, site 84", "note": "Its form leaves a lasting rearrangement of the film. Its form is of a sort that usually isn't the lowest at this charge.", "r²SCAN": 0.0}]}, {"quantity": "the change from the perfect film in the mean initial-state shift of the O other than a hydroxyl's within 4 Å of the defect at charge −1 (with two electrons trapped on metals), in eV", "methods_and_checks": ["Plane-wave PAW DFT in VASP 6.6.1, with the potentials In_d, Ga_d_GW, Zn, O and H, at 450 eV, in a periodic amorphous cell of about 72 metal atoms, made self-consistent at the one k-point (¼, ¼, ¼). Each run begins with a rough one in PBEsol, which in a charged cell gives a BRMIX warning, as it starts from neutral atoms. Every run is a single point at a structure that r²SCAN relaxed in our DFT code, in a cell that a learned potential had quenched. A defect's structure is a minimum from a search about one site. It needn't be the lowest there, nor its charge the stable one. Its O are matched to the perfect film's by the least movement, which also names any vacant site, and a distance from the defect is from the nearest of that site and its H. r²SCAN and LAK are meta-GGAs, and HSE06 is a screened hybrid. A shift is a core electron's binding energy, as XPS sees it, less its element's mean in the perfect cell. An initial-state shift has no hole, and is that of the depth of r²SCAN's 1s level, for the metals too. A shift with the hole comes from the cost in total energy of taking an electron from one atom's O 1s, In 3d, Ga 2p or Zn 2p shell and out of the cell, while the valence electrons relax, without spin, and the atoms and the other core electrons are held. That cost less the 1s level's depth is set against its mean over eight O, or two atoms of that metal, drawn at random from the perfect cell, and the difference is added to the initial-state shift. A defect's cell is aligned with the perfect one on the levels of the half of the atoms that lie furthest from the defect. The atoms described are any hydroxyl's O, the nearest metal to any H on metal and, where electrons are trapped, the nearby metal or pair of metals whose spheres gain most s electrons in r²SCAN. Beside an H, those must also match the metals that hold the electrons in our DFT code. If that leaves no O or no metal, the most changed one is added, which is that within 4 Å whose 1s level the defect moves most, up or down. In, Ga and Zn count as bonded to O within 2.65, 2.35 and 2.5 Å, and to H within 2.45, 2.2 and 2.25, and H to O within 1.3. An initial-state shift can have the wrong sign beside a defect: in our first 450 or so defects, r²SCAN's hole added 0.4 to 1.0 eV at a hydroxyl, and took 0.3 to 1.0 eV from a metal with trapped electrons, 0.2 ± 0.1 from a hydride's metal and 0.1 ± 0.2 from an O beside a vacancy. The few drawn atoms leave the zero of the shifts with a hole unsure by about 0.04 eV, or 8% of a shift of 0.5 eV. In five defects' cells, a cutoff of 600 eV or four k-points moved r²SCAN's shifts by at most 0.01 eV, or 2% of their mean size. Between gases, such shifts were within about 5% of those of PySCF with all electrons, though each metal had only two or three gases. No larger cell was tried, and no second code has repeated a film. Against hydroxyls' measured O 1s shifts in eight crystalline hydroxides and oxyhydroxides, r²SCAN's were 14% (0.16 eV) off on average, mostly too small, which passes our bar of 25%. LAK's and HSE06's were 12% off. In amorphous InGaZnO₄, ZnGa₂O₄ and ZnAl₂O₄, seven separations of O 1s from a metal's line, less the same in that metal's own oxide, were 92% (0.23 eV) off in r²SCAN, which misses that bar, though the sources themselves scatter by 0.1 to 0.3 eV. The shifts of metal–metal bonds in GaSe and InSe had the right sign and were 33% too small, but are too few for a test. No shift at a vacancy or a hydride was checked."], "members": [{"member": "cell 1, site 134", "note": "Its form is shallow in r²SCAN, and may ionise in a larger cell. Its form is of a sort that in HSE06 is almost never as stable as charge +1, except in Ga-rich films with no In.", "r²SCAN": -0.03}, {"member": "cell 1, site 137", "note": "Its form leaves a lasting rearrangement of the film. Its form is of a sort that in HSE06 is almost never as stable as charge +1, except in Ga-rich films with no In.", "r²SCAN": -0.08}, {"member": "cell 1, site 86", "note": "Its form is shallow in r²SCAN, and may ionise in a larger cell. Its form is of a sort that in HSE06 is almost never as stable as charge +1, except in Ga-rich films with no In.", "r²SCAN": -0.18}, {"member": "cell 1, site 90", "note": "Its form is of a sort that in HSE06 is almost never as stable as charge +1, except in Ga-rich films with no In.", "r²SCAN": -0.01}, {"member": "cell 2, site 108", "note": "Its form leaves a lasting rearrangement of the film. Its form is of a sort that in HSE06 is almost never as stable as charge +1, except in Ga-rich films with no In.", "r²SCAN": -0.04}, {"member": "cell 2, site 127", "note": "Its form is of a sort that in HSE06 is almost never as stable as charge +1, except in Ga-rich films with no In.", "r²SCAN": -0.1}, {"member": "cell 2, site 139", "note": "Its form is of a sort that in HSE06 is almost never as stable as charge +1, except in Ga-rich films with no In.", "r²SCAN": -0.06}, {"member": "cell 2, site 91", "note": "Its form leaves a lasting rearrangement of the film. Its form is of a sort that in HSE06 is almost never as stable as charge +1, except in Ga-rich films with no In.", "r²SCAN": -0.3}, {"member": "cell 3, site 160", "note": "Its form is shallow in r²SCAN, and may ionise in a larger cell. Its form lies over another that a wider search found at its site. Its form is of a sort that in HSE06 is almost never as stable as charge +1, except in Ga-rich films with no In."}, {"member": "cell 3, site 164", "note": "Its form leaves a lasting rearrangement of the film. Its form is of a sort that in HSE06 is almost never as stable as charge +1, except in Ga-rich films with no In."}, {"member": "cell 3, site 73", "note": "Its form is of a sort that in HSE06 is almost never as stable as charge +1, except in Ga-rich films with no In. Its form relaxes to another structure in HSE06.", "r²SCAN": 0.02}, {"member": "cell 3, site 80", "note": "Its form is shallow in r²SCAN, and may ionise in a larger cell. Its form lies over another that a wider search found at its site. Its form is of a sort that in HSE06 is almost never as stable as charge +1, except in Ga-rich films with no In.", "r²SCAN": -0.04}, {"member": "cell 4, site 114", "note": "Its form leaves a lasting rearrangement of the film. Its form is of a sort that in HSE06 is almost never as stable as charge +1, except in Ga-rich films with no In."}, {"member": "cell 4, site 126", "note": "Its form is shallow in r²SCAN, and may ionise in a larger cell. Its form leaves a lasting rearrangement of the film. Its form lies over another that a wider search found at its site. Its form is of a sort that in HSE06 is almost never as stable as charge +1, except in Ga-rich films with no In."}, {"member": "cell 4, site 142", "note": "Its form leaves a lasting rearrangement of the film. Its form is of a sort that in HSE06 is almost never as stable as charge +1, except in Ga-rich films with no In.", "r²SCAN": 0.02}, {"member": "cell 4, site 80", "note": "Its form is shallow in r²SCAN, and may ionise in a larger cell. Its form is of a sort that in HSE06 is almost never as stable as charge +1, except in Ga-rich films with no In.", "r²SCAN": 0.06}, {"member": "cell 5, site 118", "note": "Its form is shallow in r²SCAN, and may ionise in a larger cell. Its form lies over another that a wider search found at its site. Its form is of a sort that in HSE06 is almost never as stable as charge +1, except in Ga-rich films with no In.", "r²SCAN": 0.05}, {"member": "cell 5, site 70", "note": "Its form is shallow in r²SCAN, and may ionise in a larger cell. Its form leaves a lasting rearrangement of the film. Its form is of a sort that in HSE06 is almost never as stable as charge +1, except in Ga-rich films with no In."}, {"member": "cell 5, site 84", "note": "Its form is shallow in r²SCAN, and may ionise in a larger cell. Its form is of a sort that in HSE06 is almost never as stable as charge +1, except in Ga-rich films with no In."}, {"member": "cell 5, site 90", "note": "Its form is shallow in r²SCAN, and may ionise in a larger cell. Its form is of a sort that in HSE06 is almost never as stable as charge +1, except in Ga-rich films with no In.", "r²SCAN": -0.01}, {"member": "cell 6, site 107", "note": "Its form lies over another that a wider search found at its site. Its form is of a sort that in HSE06 is almost never as stable as charge +1, except in Ga-rich films with no In. Its form relaxes to another structure in HSE06.", "r²SCAN": -0.01}, {"member": "cell 6, site 159", "note": "Its form leaves a lasting rearrangement of the film. Its form is of a sort that in HSE06 is almost never as stable as charge +1, except in Ga-rich films with no In. Its form relaxes to another structure in HSE06.", "r²SCAN": -0.09}, {"member": "cell 6, site 74", "note": "Its form is of a sort that in HSE06 is almost never as stable as charge +1, except in Ga-rich films with no In.", "r²SCAN": -0.07}, {"member": "cell 6, site 84", "note": "Its form is of a sort that in HSE06 is almost never as stable as charge +1, except in Ga-rich films with no In.", "r²SCAN": 0.02}, {"member": "cell 7, site 144", "note": "Its form is of a sort that in HSE06 is almost never as stable as charge +1, except in Ga-rich films with no In."}, {"member": "cell 7, site 156", "note": "Its form is of a sort that in HSE06 is almost never as stable as charge +1, except in Ga-rich films with no In.", "r²SCAN": 0.06}, {"member": "cell 7, site 162", "note": "Its form is of a sort that in HSE06 is almost never as stable as charge +1, except in Ga-rich films with no In.", "r²SCAN": -0.07}, {"member": "cell 7, site 88", "note": "Its form leaves a lasting rearrangement of the film. Its form is of a sort that in HSE06 is almost never as stable as charge +1, except in Ga-rich films with no In."}, {"member": "cell 8, site 118", "note": "Its form leaves a lasting rearrangement of the film. Its form lies over another that a wider search found at its site. Its form is of a sort that in HSE06 is almost never as stable as charge +1, except in Ga-rich films with no In.", "r²SCAN": -0.15}, {"member": "cell 8, site 157", "note": "Its form leaves a lasting rearrangement of the film. Its form lies over another that a wider search found at its site. Its form is of a sort that in HSE06 is almost never as stable as charge +1, except in Ga-rich films with no In. Its form relaxes to another structure in HSE06.", "r²SCAN": 0.04}, {"member": "cell 8, site 157, from a search of the whole cell", "note": "Its form leaves a lasting rearrangement of the film. Its form is of a sort that in HSE06 is almost never as stable as charge +1, except in Ga-rich films with no In.", "r²SCAN": -0.1}, {"member": "cell 8, site 164", "note": "Its form is of a sort that in HSE06 is almost never as stable as charge +1, except in Ga-rich films with no In.", "r²SCAN": -0.03}, {"member": "cell 8, site 84", "note": "Its form leaves a lasting rearrangement of the film. Its form is of a sort that in HSE06 is almost never as stable as charge +1, except in Ga-rich films with no In.", "r²SCAN": -0.08}]}, {"quantity": "the change from the perfect film in the number of the cell's O other than a hydroxyl's with an initial-state shift of over +0.8 eV at charge −1 (with two electrons trapped on metals)", "methods_and_checks": ["Plane-wave PAW DFT in VASP 6.6.1, with the potentials In_d, Ga_d_GW, Zn, O and H, at 450 eV, in a periodic amorphous cell of about 72 metal atoms, made self-consistent at the one k-point (¼, ¼, ¼). Each run begins with a rough one in PBEsol, which in a charged cell gives a BRMIX warning, as it starts from neutral atoms. Every run is a single point at a structure that r²SCAN relaxed in our DFT code, in a cell that a learned potential had quenched. A defect's structure is a minimum from a search about one site. It needn't be the lowest there, nor its charge the stable one. Its O are matched to the perfect film's by the least movement, which also names any vacant site, and a distance from the defect is from the nearest of that site and its H. r²SCAN and LAK are meta-GGAs, and HSE06 is a screened hybrid. A shift is a core electron's binding energy, as XPS sees it, less its element's mean in the perfect cell. An initial-state shift has no hole, and is that of the depth of r²SCAN's 1s level, for the metals too. A shift with the hole comes from the cost in total energy of taking an electron from one atom's O 1s, In 3d, Ga 2p or Zn 2p shell and out of the cell, while the valence electrons relax, without spin, and the atoms and the other core electrons are held. That cost less the 1s level's depth is set against its mean over eight O, or two atoms of that metal, drawn at random from the perfect cell, and the difference is added to the initial-state shift. A defect's cell is aligned with the perfect one on the levels of the half of the atoms that lie furthest from the defect. The atoms described are any hydroxyl's O, the nearest metal to any H on metal and, where electrons are trapped, the nearby metal or pair of metals whose spheres gain most s electrons in r²SCAN. Beside an H, those must also match the metals that hold the electrons in our DFT code. If that leaves no O or no metal, the most changed one is added, which is that within 4 Å whose 1s level the defect moves most, up or down. In, Ga and Zn count as bonded to O within 2.65, 2.35 and 2.5 Å, and to H within 2.45, 2.2 and 2.25, and H to O within 1.3. An initial-state shift can have the wrong sign beside a defect: in our first 450 or so defects, r²SCAN's hole added 0.4 to 1.0 eV at a hydroxyl, and took 0.3 to 1.0 eV from a metal with trapped electrons, 0.2 ± 0.1 from a hydride's metal and 0.1 ± 0.2 from an O beside a vacancy. The few drawn atoms leave the zero of the shifts with a hole unsure by about 0.04 eV, or 8% of a shift of 0.5 eV. In five defects' cells, a cutoff of 600 eV or four k-points moved r²SCAN's shifts by at most 0.01 eV, or 2% of their mean size. Between gases, such shifts were within about 5% of those of PySCF with all electrons, though each metal had only two or three gases. No larger cell was tried, and no second code has repeated a film. Against hydroxyls' measured O 1s shifts in eight crystalline hydroxides and oxyhydroxides, r²SCAN's were 14% (0.16 eV) off on average, mostly too small, which passes our bar of 25%. LAK's and HSE06's were 12% off. In amorphous InGaZnO₄, ZnGa₂O₄ and ZnAl₂O₄, seven separations of O 1s from a metal's line, less the same in that metal's own oxide, were 92% (0.23 eV) off in r²SCAN, which misses that bar, though the sources themselves scatter by 0.1 to 0.3 eV. The shifts of metal–metal bonds in GaSe and InSe had the right sign and were 33% too small, but are too few for a test. No shift at a vacancy or a hydride was checked."], "members": [{"member": "cell 1, site 134", "note": "Its form is shallow in r²SCAN, and may ionise in a larger cell. Its form is of a sort that in HSE06 is almost never as stable as charge +1, except in Ga-rich films with no In.", "r²SCAN": -2.0}, {"member": "cell 1, site 137", "note": "Its form leaves a lasting rearrangement of the film. Its form is of a sort that in HSE06 is almost never as stable as charge +1, except in Ga-rich films with no In.", "r²SCAN": -1.0}, {"member": "cell 1, site 86", "note": "Its form is shallow in r²SCAN, and may ionise in a larger cell. Its form is of a sort that in HSE06 is almost never as stable as charge +1, except in Ga-rich films with no In.", "r²SCAN": 0.0}, {"member": "cell 1, site 90", "note": "Its form is of a sort that in HSE06 is almost never as stable as charge +1, except in Ga-rich films with no In.", "r²SCAN": 0.0}, {"member": "cell 2, site 108", "note": "Its form leaves a lasting rearrangement of the film. Its form is of a sort that in HSE06 is almost never as stable as charge +1, except in Ga-rich films with no In.", "r²SCAN": -1.0}, {"member": "cell 2, site 127", "note": "Its form is of a sort that in HSE06 is almost never as stable as charge +1, except in Ga-rich films with no In.", "r²SCAN": 1.0}, {"member": "cell 2, site 139", "note": "Its form is of a sort that in HSE06 is almost never as stable as charge +1, except in Ga-rich films with no In.", "r²SCAN": -1.0}, {"member": "cell 2, site 91", "note": "Its form leaves a lasting rearrangement of the film. Its form is of a sort that in HSE06 is almost never as stable as charge +1, except in Ga-rich films with no In.", "r²SCAN": -1.0}, {"member": "cell 3, site 160", "note": "Its form is shallow in r²SCAN, and may ionise in a larger cell. Its form lies over another that a wider search found at its site. Its form is of a sort that in HSE06 is almost never as stable as charge +1, except in Ga-rich films with no In.", "r²SCAN": 0.0}, {"member": "cell 3, site 164", "note": "Its form leaves a lasting rearrangement of the film. Its form is of a sort that in HSE06 is almost never as stable as charge +1, except in Ga-rich films with no In.", "r²SCAN": 0.0}, {"member": "cell 3, site 73", "note": "Its form is of a sort that in HSE06 is almost never as stable as charge +1, except in Ga-rich films with no In. Its form relaxes to another structure in HSE06.", "r²SCAN": 0.0}, {"member": "cell 3, site 80", "note": "Its form is shallow in r²SCAN, and may ionise in a larger cell. Its form lies over another that a wider search found at its site. Its form is of a sort that in HSE06 is almost never as stable as charge +1, except in Ga-rich films with no In.", "r²SCAN": 1.0}, {"member": "cell 4, site 114", "note": "Its form leaves a lasting rearrangement of the film. Its form is of a sort that in HSE06 is almost never as stable as charge +1, except in Ga-rich films with no In.", "r²SCAN": 0.0}, {"member": "cell 4, site 126", "note": "Its form is shallow in r²SCAN, and may ionise in a larger cell. Its form leaves a lasting rearrangement of the film. Its form lies over another that a wider search found at its site. Its form is of a sort that in HSE06 is almost never as stable as charge +1, except in Ga-rich films with no In.", "r²SCAN": -1.0}, {"member": "cell 4, site 142", "note": "Its form leaves a lasting rearrangement of the film. Its form is of a sort that in HSE06 is almost never as stable as charge +1, except in Ga-rich films with no In.", "r²SCAN": 0.0}, {"member": "cell 4, site 80", "note": "Its form is shallow in r²SCAN, and may ionise in a larger cell. Its form is of a sort that in HSE06 is almost never as stable as charge +1, except in Ga-rich films with no In.", "r²SCAN": 2.0}, {"member": "cell 5, site 118", "note": "Its form is shallow in r²SCAN, and may ionise in a larger cell. Its form lies over another that a wider search found at its site. Its form is of a sort that in HSE06 is almost never as stable as charge +1, except in Ga-rich films with no In.", "r²SCAN": 0.0}, {"member": "cell 5, site 70", "note": "Its form is shallow in r²SCAN, and may ionise in a larger cell. Its form leaves a lasting rearrangement of the film. Its form is of a sort that in HSE06 is almost never as stable as charge +1, except in Ga-rich films with no In.", "r²SCAN": 0.0}, {"member": "cell 5, site 84", "note": "Its form is shallow in r²SCAN, and may ionise in a larger cell. Its form is of a sort that in HSE06 is almost never as stable as charge +1, except in Ga-rich films with no In.", "r²SCAN": -1.0}, {"member": "cell 5, site 90", "note": "Its form is shallow in r²SCAN, and may ionise in a larger cell. Its form is of a sort that in HSE06 is almost never as stable as charge +1, except in Ga-rich films with no In.", "r²SCAN": -1.0}, {"member": "cell 6, site 107", "note": "Its form lies over another that a wider search found at its site. Its form is of a sort that in HSE06 is almost never as stable as charge +1, except in Ga-rich films with no In. Its form relaxes to another structure in HSE06.", "r²SCAN": -2.0}, {"member": "cell 6, site 159", "note": "Its form leaves a lasting rearrangement of the film. Its form is of a sort that in HSE06 is almost never as stable as charge +1, except in Ga-rich films with no In. Its form relaxes to another structure in HSE06.", "r²SCAN": -2.0}, {"member": "cell 6, site 74", "note": "Its form is of a sort that in HSE06 is almost never as stable as charge +1, except in Ga-rich films with no In.", "r²SCAN": -1.0}, {"member": "cell 6, site 84", "note": "Its form is of a sort that in HSE06 is almost never as stable as charge +1, except in Ga-rich films with no In.", "r²SCAN": -1.0}, {"member": "cell 7, site 144", "note": "Its form is of a sort that in HSE06 is almost never as stable as charge +1, except in Ga-rich films with no In.", "r²SCAN": 0.0}, {"member": "cell 7, site 156", "note": "Its form is of a sort that in HSE06 is almost never as stable as charge +1, except in Ga-rich films with no In.", "r²SCAN": 0.0}, {"member": "cell 7, site 162", "note": "Its form is of a sort that in HSE06 is almost never as stable as charge +1, except in Ga-rich films with no In.", "r²SCAN": 0.0}, {"member": "cell 7, site 88", "note": "Its form leaves a lasting rearrangement of the film. Its form is of a sort that in HSE06 is almost never as stable as charge +1, except in Ga-rich films with no In.", "r²SCAN": -1.0}, {"member": "cell 8, site 118", "note": "Its form leaves a lasting rearrangement of the film. Its form lies over another that a wider search found at its site. Its form is of a sort that in HSE06 is almost never as stable as charge +1, except in Ga-rich films with no In.", "r²SCAN": 1.0}, {"member": "cell 8, site 157", "note": "Its form leaves a lasting rearrangement of the film. Its form lies over another that a wider search found at its site. Its form is of a sort that in HSE06 is almost never as stable as charge +1, except in Ga-rich films with no In. Its form relaxes to another structure in HSE06.", "r²SCAN": 1.0}, {"member": "cell 8, site 157, from a search of the whole cell", "note": "Its form leaves a lasting rearrangement of the film. Its form is of a sort that in HSE06 is almost never as stable as charge +1, except in Ga-rich films with no In.", "r²SCAN": -1.0}, {"member": "cell 8, site 164", "note": "Its form is of a sort that in HSE06 is almost never as stable as charge +1, except in Ga-rich films with no In.", "r²SCAN": -1.0}, {"member": "cell 8, site 84", "note": "Its form leaves a lasting rearrangement of the film. Its form is of a sort that in HSE06 is almost never as stable as charge +1, except in Ga-rich films with no In.", "r²SCAN": 1.0}]}, {"quantity": "the change from the perfect film in the mean initial-state shift of the O other than a hydroxyl's within 4 Å of the defect at charge +1, in eV", "methods_and_checks": ["Plane-wave PAW DFT in VASP 6.6.1, with the potentials In_d, Ga_d_GW, Zn, O and H, at 450 eV, in a periodic amorphous cell of about 72 metal atoms, made self-consistent at the one k-point (¼, ¼, ¼). Each run begins with a rough one in PBEsol, which in a charged cell gives a BRMIX warning, as it starts from neutral atoms. Every run is a single point at a structure that r²SCAN relaxed in our DFT code, in a cell that a learned potential had quenched. A defect's structure is a minimum from a search about one site. It needn't be the lowest there, nor its charge the stable one. Its O are matched to the perfect film's by the least movement, which also names any vacant site, and a distance from the defect is from the nearest of that site and its H. r²SCAN and LAK are meta-GGAs, and HSE06 is a screened hybrid. A shift is a core electron's binding energy, as XPS sees it, less its element's mean in the perfect cell. An initial-state shift has no hole, and is that of the depth of r²SCAN's 1s level, for the metals too. A shift with the hole comes from the cost in total energy of taking an electron from one atom's O 1s, In 3d, Ga 2p or Zn 2p shell and out of the cell, while the valence electrons relax, without spin, and the atoms and the other core electrons are held. That cost less the 1s level's depth is set against its mean over eight O, or two atoms of that metal, drawn at random from the perfect cell, and the difference is added to the initial-state shift. A defect's cell is aligned with the perfect one on the levels of the half of the atoms that lie furthest from the defect. The atoms described are any hydroxyl's O, the nearest metal to any H on metal and, where electrons are trapped, the nearby metal or pair of metals whose spheres gain most s electrons in r²SCAN. Beside an H, those must also match the metals that hold the electrons in our DFT code. If that leaves no O or no metal, the most changed one is added, which is that within 4 Å whose 1s level the defect moves most, up or down. In, Ga and Zn count as bonded to O within 2.65, 2.35 and 2.5 Å, and to H within 2.45, 2.2 and 2.25, and H to O within 1.3. An initial-state shift can have the wrong sign beside a defect: in our first 450 or so defects, r²SCAN's hole added 0.4 to 1.0 eV at a hydroxyl, and took 0.3 to 1.0 eV from a metal with trapped electrons, 0.2 ± 0.1 from a hydride's metal and 0.1 ± 0.2 from an O beside a vacancy. The few drawn atoms leave the zero of the shifts with a hole unsure by about 0.04 eV, or 8% of a shift of 0.5 eV. In five defects' cells, a cutoff of 600 eV or four k-points moved r²SCAN's shifts by at most 0.01 eV, or 2% of their mean size. Between gases, such shifts were within about 5% of those of PySCF with all electrons, though each metal had only two or three gases. No larger cell was tried, and no second code has repeated a film. Against hydroxyls' measured O 1s shifts in eight crystalline hydroxides and oxyhydroxides, r²SCAN's were 14% (0.16 eV) off on average, mostly too small, which passes our bar of 25%. LAK's and HSE06's were 12% off. In amorphous InGaZnO₄, ZnGa₂O₄ and ZnAl₂O₄, seven separations of O 1s from a metal's line, less the same in that metal's own oxide, were 92% (0.23 eV) off in r²SCAN, which misses that bar, though the sources themselves scatter by 0.1 to 0.3 eV. The shifts of metal–metal bonds in GaSe and InSe had the right sign and were 33% too small, but are too few for a test. No shift at a vacancy or a hydride was checked."], "members": [{"member": "cell 1, site 134", "r²SCAN": 0.1}, {"member": "cell 1, site 137", "note": "Its form leaves a lasting rearrangement of the film.", "r²SCAN": -0.1}, {"member": "cell 1, site 86", "note": "Its form leaves a lasting rearrangement of the film. Its form lies over another that a wider search found at its site.", "r²SCAN": 0.07}, {"member": "cell 1, site 90", "note": "Its form lies over another that a wider search found at its site."}, {"member": "cell 1, site 90, from a later search", "note": "Its form leaves a lasting rearrangement of the film.", "r²SCAN": 0.01}, {"member": "cell 2, site 108", "r²SCAN": 0.12}, {"member": "cell 2, site 127", "note": "Its form leaves a lasting rearrangement of the film.", "r²SCAN": 0.05}, {"member": "cell 2, site 139", "r²SCAN": 0.02}, {"member": "cell 2, site 91", "note": "Its form leaves a lasting rearrangement of the film.", "r²SCAN": 0.05}, {"member": "cell 3, site 160", "r²SCAN": 0.09}, {"member": "cell 3, site 164"}, {"member": "cell 3, site 73", "r²SCAN": -0.04}, {"member": "cell 3, site 80", "r²SCAN": 0.03}, {"member": "cell 4, site 114", "note": "Its form leaves a lasting rearrangement of the film.", "r²SCAN": 0.07}, {"member": "cell 4, site 126"}, {"member": "cell 4, site 142", "r²SCAN": 0.12}, {"member": "cell 4, site 80", "r²SCAN": 0.2}, {"member": "cell 5, site 118", "r²SCAN": 0.15}, {"member": "cell 5, site 70"}, {"member": "cell 5, site 84"}, {"member": "cell 5, site 90", "note": "Its form leaves a lasting rearrangement of the film."}, {"member": "cell 6, site 107"}, {"member": "cell 6, site 159", "note": "Its form leaves a lasting rearrangement of the film. Its form lies over another that a wider search found at its site.", "r²SCAN": 0.08}, {"member": "cell 6, site 74", "r²SCAN": 0.16}, {"member": "cell 6, site 84"}, {"member": "cell 7, site 144", "r²SCAN": 0.02}, {"member": "cell 7, site 156", "r²SCAN": 0.18}, {"member": "cell 7, site 162", "r²SCAN": 0.06}, {"member": "cell 7, site 88", "r²SCAN": 0.1}, {"member": "cell 8, site 118", "note": "Its form leaves a lasting rearrangement of the film.", "r²SCAN": -0.01}, {"member": "cell 8, site 157", "r²SCAN": 0.16}, {"member": "cell 8, site 164", "note": "Its form leaves a lasting rearrangement of the film.", "r²SCAN": 0.02}, {"member": "cell 8, site 84"}]}, {"quantity": "the change from the perfect film in the number of the cell's O other than a hydroxyl's with an initial-state shift of over +0.8 eV at charge +1", "methods_and_checks": ["Plane-wave PAW DFT in VASP 6.6.1, with the potentials In_d, Ga_d_GW, Zn, O and H, at 450 eV, in a periodic amorphous cell of about 72 metal atoms, made self-consistent at the one k-point (¼, ¼, ¼). Each run begins with a rough one in PBEsol, which in a charged cell gives a BRMIX warning, as it starts from neutral atoms. Every run is a single point at a structure that r²SCAN relaxed in our DFT code, in a cell that a learned potential had quenched. A defect's structure is a minimum from a search about one site. It needn't be the lowest there, nor its charge the stable one. Its O are matched to the perfect film's by the least movement, which also names any vacant site, and a distance from the defect is from the nearest of that site and its H. r²SCAN and LAK are meta-GGAs, and HSE06 is a screened hybrid. A shift is a core electron's binding energy, as XPS sees it, less its element's mean in the perfect cell. An initial-state shift has no hole, and is that of the depth of r²SCAN's 1s level, for the metals too. A shift with the hole comes from the cost in total energy of taking an electron from one atom's O 1s, In 3d, Ga 2p or Zn 2p shell and out of the cell, while the valence electrons relax, without spin, and the atoms and the other core electrons are held. That cost less the 1s level's depth is set against its mean over eight O, or two atoms of that metal, drawn at random from the perfect cell, and the difference is added to the initial-state shift. A defect's cell is aligned with the perfect one on the levels of the half of the atoms that lie furthest from the defect. The atoms described are any hydroxyl's O, the nearest metal to any H on metal and, where electrons are trapped, the nearby metal or pair of metals whose spheres gain most s electrons in r²SCAN. Beside an H, those must also match the metals that hold the electrons in our DFT code. If that leaves no O or no metal, the most changed one is added, which is that within 4 Å whose 1s level the defect moves most, up or down. In, Ga and Zn count as bonded to O within 2.65, 2.35 and 2.5 Å, and to H within 2.45, 2.2 and 2.25, and H to O within 1.3. An initial-state shift can have the wrong sign beside a defect: in our first 450 or so defects, r²SCAN's hole added 0.4 to 1.0 eV at a hydroxyl, and took 0.3 to 1.0 eV from a metal with trapped electrons, 0.2 ± 0.1 from a hydride's metal and 0.1 ± 0.2 from an O beside a vacancy. The few drawn atoms leave the zero of the shifts with a hole unsure by about 0.04 eV, or 8% of a shift of 0.5 eV. In five defects' cells, a cutoff of 600 eV or four k-points moved r²SCAN's shifts by at most 0.01 eV, or 2% of their mean size. Between gases, such shifts were within about 5% of those of PySCF with all electrons, though each metal had only two or three gases. No larger cell was tried, and no second code has repeated a film. Against hydroxyls' measured O 1s shifts in eight crystalline hydroxides and oxyhydroxides, r²SCAN's were 14% (0.16 eV) off on average, mostly too small, which passes our bar of 25%. LAK's and HSE06's were 12% off. In amorphous InGaZnO₄, ZnGa₂O₄ and ZnAl₂O₄, seven separations of O 1s from a metal's line, less the same in that metal's own oxide, were 92% (0.23 eV) off in r²SCAN, which misses that bar, though the sources themselves scatter by 0.1 to 0.3 eV. The shifts of metal–metal bonds in GaSe and InSe had the right sign and were 33% too small, but are too few for a test. No shift at a vacancy or a hydride was checked."], "members": [{"member": "cell 1, site 134", "r²SCAN": 1.0}, {"member": "cell 1, site 137", "note": "Its form leaves a lasting rearrangement of the film.", "r²SCAN": 0.0}, {"member": "cell 1, site 86", "note": "Its form leaves a lasting rearrangement of the film. Its form lies over another that a wider search found at its site.", "r²SCAN": 2.0}, {"member": "cell 1, site 90", "note": "Its form lies over another that a wider search found at its site.", "r²SCAN": 0.0}, {"member": "cell 1, site 90, from a later search", "note": "Its form leaves a lasting rearrangement of the film.", "r²SCAN": 0.0}, {"member": "cell 2, site 108", "r²SCAN": 0.0}, {"member": "cell 2, site 127", "note": "Its form leaves a lasting rearrangement of the film.", "r²SCAN": 0.0}, {"member": "cell 2, site 139", "r²SCAN": -1.0}, {"member": "cell 2, site 91", "note": "Its form leaves a lasting rearrangement of the film.", "r²SCAN": 2.0}, {"member": "cell 3, site 160", "r²SCAN": 2.0}, {"member": "cell 3, site 164", "r²SCAN": 2.0}, {"member": "cell 3, site 73", "r²SCAN": 2.0}, {"member": "cell 3, site 80", "r²SCAN": 1.0}, {"member": "cell 4, site 114", "note": "Its form leaves a lasting rearrangement of the film.", "r²SCAN": 0.0}, {"member": "cell 4, site 126", "r²SCAN": 0.0}, {"member": "cell 4, site 142", "r²SCAN": 1.0}, {"member": "cell 4, site 80", "r²SCAN": 1.0}, {"member": "cell 5, site 118", "r²SCAN": 2.0}, {"member": "cell 5, site 70", "r²SCAN": 1.0}, {"member": "cell 5, site 84", "r²SCAN": 0.0}, {"member": "cell 5, site 90", "note": "Its form leaves a lasting rearrangement of the film.", "r²SCAN": 0.0}, {"member": "cell 6, site 107", "r²SCAN": -1.0}, {"member": "cell 6, site 159", "note": "Its form leaves a lasting rearrangement of the film. Its form lies over another that a wider search found at its site.", "r²SCAN": 0.0}, {"member": "cell 6, site 74", "r²SCAN": 0.0}, {"member": "cell 6, site 84", "r²SCAN": 0.0}, {"member": "cell 7, site 144", "r²SCAN": 0.0}, {"member": "cell 7, site 156", "r²SCAN": 2.0}, {"member": "cell 7, site 162", "r²SCAN": 1.0}, {"member": "cell 7, site 88", "r²SCAN": 0.0}, {"member": "cell 8, site 118", "note": "Its form leaves a lasting rearrangement of the film.", "r²SCAN": 0.0}, {"member": "cell 8, site 157", "r²SCAN": 1.0}, {"member": "cell 8, site 164", "note": "Its form leaves a lasting rearrangement of the film.", "r²SCAN": 2.0}, {"member": "cell 8, site 84", "r²SCAN": 0.0}]}, {"quantity": "the In 3d shift of a metal with a share of the trapped electrons at charge −1 (with two electrons trapped on metals), with the hole, in eV", "methods_and_checks": ["Plane-wave PAW DFT in VASP 6.6.1, with the potentials In_d, Ga_d_GW, Zn, O and H, at 450 eV, in a periodic amorphous cell of about 72 metal atoms, made self-consistent at the one k-point (¼, ¼, ¼). Each run begins with a rough one in PBEsol, which in a charged cell gives a BRMIX warning, as it starts from neutral atoms. Every run is a single point at a structure that r²SCAN relaxed in our DFT code, in a cell that a learned potential had quenched. A defect's structure is a minimum from a search about one site. It needn't be the lowest there, nor its charge the stable one. Its O are matched to the perfect film's by the least movement, which also names any vacant site, and a distance from the defect is from the nearest of that site and its H. r²SCAN and LAK are meta-GGAs, and HSE06 is a screened hybrid. A shift is a core electron's binding energy, as XPS sees it, less its element's mean in the perfect cell. An initial-state shift has no hole, and is that of the depth of r²SCAN's 1s level, for the metals too. A shift with the hole comes from the cost in total energy of taking an electron from one atom's O 1s, In 3d, Ga 2p or Zn 2p shell and out of the cell, while the valence electrons relax, without spin, and the atoms and the other core electrons are held. That cost less the 1s level's depth is set against its mean over eight O, or two atoms of that metal, drawn at random from the perfect cell, and the difference is added to the initial-state shift. A defect's cell is aligned with the perfect one on the levels of the half of the atoms that lie furthest from the defect. The atoms described are any hydroxyl's O, the nearest metal to any H on metal and, where electrons are trapped, the nearby metal or pair of metals whose spheres gain most s electrons in r²SCAN. Beside an H, those must also match the metals that hold the electrons in our DFT code. If that leaves no O or no metal, the most changed one is added, which is that within 4 Å whose 1s level the defect moves most, up or down. In, Ga and Zn count as bonded to O within 2.65, 2.35 and 2.5 Å, and to H within 2.45, 2.2 and 2.25, and H to O within 1.3. An initial-state shift can have the wrong sign beside a defect: in our first 450 or so defects, r²SCAN's hole added 0.4 to 1.0 eV at a hydroxyl, and took 0.3 to 1.0 eV from a metal with trapped electrons, 0.2 ± 0.1 from a hydride's metal and 0.1 ± 0.2 from an O beside a vacancy. The few drawn atoms leave the zero of the shifts with a hole unsure by about 0.04 eV, or 8% of a shift of 0.5 eV. In five defects' cells, a cutoff of 600 eV or four k-points moved r²SCAN's shifts by at most 0.01 eV, or 2% of their mean size. Between gases, such shifts were within about 5% of those of PySCF with all electrons, though each metal had only two or three gases. No larger cell was tried, and no second code has repeated a film. Against hydroxyls' measured O 1s shifts in eight crystalline hydroxides and oxyhydroxides, r²SCAN's were 14% (0.16 eV) off on average, mostly too small, which passes our bar of 25%. LAK's and HSE06's were 12% off. In amorphous InGaZnO₄, ZnGa₂O₄ and ZnAl₂O₄, seven separations of O 1s from a metal's line, less the same in that metal's own oxide, were 92% (0.23 eV) off in r²SCAN, which misses that bar, though the sources themselves scatter by 0.1 to 0.3 eV. The shifts of metal–metal bonds in GaSe and InSe had the right sign and were 33% too small, but are too few for a test. No shift at a vacancy or a hydride was checked."], "members": [{"member": "cell 1, site 134, In 10 (5 O)", "note": "Its form is shallow in r²SCAN, and may ionise in a larger cell. Its form is of a sort that in HSE06 is almost never as stable as charge +1, except in Ga-rich films with no In."}, {"member": "cell 1, site 134, In 7 (5 O)", "note": "Its form is shallow in r²SCAN, and may ionise in a larger cell. Its form is of a sort that in HSE06 is almost never as stable as charge +1, except in Ga-rich films with no In.", "r²SCAN": -0.88, "LAK": -0.94, "HSE06": -1.06}, {"member": "cell 1, site 137, In 6 (3 O)", "note": "Its form leaves a lasting rearrangement of the film. Its form is of a sort that in HSE06 is almost never as stable as charge +1, except in Ga-rich films with no In.", "r²SCAN": -0.22, "LAK": -0.2}, {"member": "cell 1, site 86, In 1 (4 O)", "note": "Its form is shallow in r²SCAN, and may ionise in a larger cell. Its form is of a sort that in HSE06 is almost never as stable as charge +1, except in Ga-rich films with no In."}, {"member": "cell 1, site 86, In 11 (4 O)", "note": "Its form is shallow in r²SCAN, and may ionise in a larger cell. Its form is of a sort that in HSE06 is almost never as stable as charge +1, except in Ga-rich films with no In.", "r²SCAN": -0.55, "LAK": -0.6}, {"member": "cell 1, site 90, In 8 (3 O)", "note": "Its form is of a sort that in HSE06 is almost never as stable as charge +1, except in Ga-rich films with no In.", "r²SCAN": -0.39, "LAK": -0.43}, {"member": "cell 2, site 108, In 13 (4 O)", "note": "Its form leaves a lasting rearrangement of the film. Its form is of a sort that in HSE06 is almost never as stable as charge +1, except in Ga-rich films with no In."}, {"member": "cell 2, site 108, In 19 (5 O)", "note": "Its form leaves a lasting rearrangement of the film. Its form is of a sort that in HSE06 is almost never as stable as charge +1, except in Ga-rich films with no In.", "r²SCAN": -0.39}, {"member": "cell 2, site 127, In 24 (3 O)", "note": "Its form is of a sort that in HSE06 is almost never as stable as charge +1, except in Ga-rich films with no In.", "r²SCAN": 0.0, "LAK": 0.02, "HSE06": -0.01}, {"member": "cell 2, site 139, In 2 (3 O)", "note": "Its form is of a sort that in HSE06 is almost never as stable as charge +1, except in Ga-rich films with no In.", "r²SCAN": 0.04, "LAK": 0.04, "HSE06": 0.03}, {"note": "Its form is shallow in r²SCAN, and may ionise in a larger cell. Its form lies over another that a wider search found at its site. Its form is of a sort that in HSE06 is almost never as stable as charge +1, except in Ga-rich films with no In.", "r²SCAN": -0.56}, {"member": "cell 3, site 164, In 12 (4 O)", "note": "Its form leaves a lasting rearrangement of the film. Its form is of a sort that in HSE06 is almost never as stable as charge +1, except in Ga-rich films with no In.", "HSE06": -0.43}, {"member": "cell 3, site 164, In 17 (5 O)", "note": "Its form leaves a lasting rearrangement of the film. Its form is of a sort that in HSE06 is almost never as stable as charge +1, except in Ga-rich films with no In.", "LAK": -0.5, "HSE06": -0.5}, {"member": "cell 3, site 73, In 22 (5 O)", "note": "Its form is of a sort that in HSE06 is almost never as stable as charge +1, except in Ga-rich films with no In. Its form relaxes to another structure in HSE06.", "r²SCAN": -0.44, "LAK": -0.47, "HSE06": -0.49}, {"member": "cell 3, site 80, In 18 (3 O)", "note": "Its form is shallow in r²SCAN, and may ionise in a larger cell. Its form lies over another that a wider search found at its site. Its form is of a sort that in HSE06 is almost never as stable as charge +1, except in Ga-rich films with no In.", "HSE06": -0.58}, {"member": "cell 3, site 80, In 19 (5 O)", "note": "Its form is shallow in r²SCAN, and may ionise in a larger cell. Its form lies over another that a wider search found at its site. Its form is of a sort that in HSE06 is almost never as stable as charge +1, except in Ga-rich films with no In.", "LAK": -0.22, "HSE06": -0.2}, {"member": "cell 4, site 114, In 9 (4 O)", "note": "Its form leaves a lasting rearrangement of the film. Its form is of a sort that in HSE06 is almost never as stable as charge +1, except in Ga-rich films with no In.", "r²SCAN": 0.02, "LAK": 0.03, "HSE06": 0.0}, {"member": "cell 4, site 126, In 0 (3 O)", "note": "Its form is shallow in r²SCAN, and may ionise in a larger cell. Its form leaves a lasting rearrangement of the film. Its form lies over another that a wider search found at its site. Its form is of a sort that in HSE06 is almost never as stable as charge +1, except in Ga-rich films with no In.", "HSE06": -0.7}, {"member": "cell 4, site 142, In 3 (5 O)", "note": "Its form leaves a lasting rearrangement of the film. Its form is of a sort that in HSE06 is almost never as stable as charge +1, except in Ga-rich films with no In.", "LAK": -0.65}, {"member": "cell 4, site 80, In 16 (3 O)", "note": "Its form is shallow in r²SCAN, and may ionise in a larger cell. Its form is of a sort that in HSE06 is almost never as stable as charge +1, except in Ga-rich films with no In.", "r²SCAN": -0.67, "LAK": -0.7, "HSE06": -0.73}, {"member": "cell 4, site 80, In 24 (5 O)", "note": "Its form is shallow in r²SCAN, and may ionise in a larger cell. Its form is of a sort that in HSE06 is almost never as stable as charge +1, except in Ga-rich films with no In.", "r²SCAN": -0.08, "LAK": -0.12}, {"member": "cell 5, site 118, In 23 (4 O)", "note": "Its form is shallow in r²SCAN, and may ionise in a larger cell. Its form lies over another that a wider search found at its site. Its form is of a sort that in HSE06 is almost never as stable as charge +1, except in Ga-rich films with no In.", "r²SCAN": -0.74, "LAK": -0.78, "HSE06": -0.81}, {"member": "cell 5, site 118, In 26 (5 O)", "note": "Its form is shallow in r²SCAN, and may ionise in a larger cell. Its form lies over another that a wider search found at its site. Its form is of a sort that in HSE06 is almost never as stable as charge +1, except in Ga-rich films with no In.", "r²SCAN": -0.73, "HSE06": -0.82}, {"member": "cell 5, site 84, In 10 (5 O)", "note": "Its form is shallow in r²SCAN, and may ionise in a larger cell. Its form is of a sort that in HSE06 is almost never as stable as charge +1, except in Ga-rich films with no In.", "r²SCAN": -0.43, "HSE06": -0.49}, {"note": "Its form lies over another that a wider search found at its site. Its form is of a sort that in HSE06 is almost never as stable as charge +1, except in Ga-rich films with no In. Its form relaxes to another structure in HSE06.", "LAK": -0.44, "HSE06": -0.51}, {"member": "cell 6, site 159, In 4 (4 O)", "note": "Its form leaves a lasting rearrangement of the film. Its form is of a sort that in HSE06 is almost never as stable as charge +1, except in Ga-rich films with no In. Its form relaxes to another structure in HSE06.", "r²SCAN": -0.55}, {"member": "cell 6, site 159, In 7 (4 O)", "note": "Its form leaves a lasting rearrangement of the film. Its form is of a sort that in HSE06 is almost never as stable as charge +1, except in Ga-rich films with no In. Its form relaxes to another structure in HSE06.", "r²SCAN": -0.28, "LAK": -0.32, "HSE06": -0.33}, {"member": "cell 6, site 74, In 0 (3 O)", "note": "Its form is of a sort that in HSE06 is almost never as stable as charge +1, except in Ga-rich films with no In.", "r²SCAN": -0.16}, {"member": "cell 6, site 84, In 26 (4 O)", "note": "Its form is of a sort that in HSE06 is almost never as stable as charge +1, except in Ga-rich films with no In.", "LAK": -0.36}, {"note": "Its form is of a sort that in HSE06 is almost never as stable as charge +1, except in Ga-rich films with no In.", "r²SCAN": -0.02, "LAK": -0.01, "HSE06": -0.04}, {"note": "Its form is of a sort that in HSE06 is almost never as stable as charge +1, except in Ga-rich films with no In."}, {"note": "Its form is of a sort that in HSE06 is almost never as stable as charge +1, except in Ga-rich films with no In."}, {"member": "cell 7, site 162, In 27 (4 O)", "note": "Its form is of a sort that in HSE06 is almost never as stable as charge +1, except in Ga-rich films with no In.", "r²SCAN": -0.49, "LAK": -0.49, "HSE06": -0.56}, {"member": "cell 7, site 88, In 27 (4 O)", "note": "Its form leaves a lasting rearrangement of the film. Its form is of a sort that in HSE06 is almost never as stable as charge +1, except in Ga-rich films with no In."}, {"member": "cell 8, site 118, In 2 (4 O)", "note": "Its form leaves a lasting rearrangement of the film. Its form lies over another that a wider search found at its site. Its form is of a sort that in HSE06 is almost never as stable as charge +1, except in Ga-rich films with no In.", "r²SCAN": 0.01, "LAK": 0.05, "HSE06": -0.03}, {"member": "cell 8, site 157, In 21 (4 O)", "note": "Its form leaves a lasting rearrangement of the film. Its form lies over another that a wider search found at its site. Its form is of a sort that in HSE06 is almost never as stable as charge +1, except in Ga-rich films with no In. Its form relaxes to another structure in HSE06.", "r²SCAN": -0.26, "LAK": -0.26, "HSE06": -0.33}, {"member": "cell 8, site 157, from a search of the whole cell, In 0 (4 O)", "note": "Its form leaves a lasting rearrangement of the film. Its form is of a sort that in HSE06 is almost never as stable as charge +1, except in Ga-rich films with no In.", "HSE06": -0.52}, {"member": "cell 8, site 164, In 1 (4 O)", "note": "Its form is of a sort that in HSE06 is almost never as stable as charge +1, except in Ga-rich films with no In.", "r²SCAN": -0.16, "LAK": -0.21}, {"member": "cell 8, site 164, In 2 (3 O)", "note": "Its form is of a sort that in HSE06 is almost never as stable as charge +1, except in Ga-rich films with no In.", "r²SCAN": -0.16, "LAK": -0.18}, {"member": "cell 8, site 84, In 26 (4 O)", "note": "Its form leaves a lasting rearrangement of the film. Its form is of a sort that in HSE06 is almost never as stable as charge +1, except in Ga-rich films with no In.", "r²SCAN": -0.39, "LAK": -0.44}]}, {"quantity": "the In 3d shift of the most changed metal within 4 Å at charge +1, with the hole, in eV", "methods_and_checks": ["Plane-wave PAW DFT in VASP 6.6.1, with the potentials In_d, Ga_d_GW, Zn, O and H, at 450 eV, in a periodic amorphous cell of about 72 metal atoms, made self-consistent at the one k-point (¼, ¼, ¼). Each run begins with a rough one in PBEsol, which in a charged cell gives a BRMIX warning, as it starts from neutral atoms. Every run is a single point at a structure that r²SCAN relaxed in our DFT code, in a cell that a learned potential had quenched. A defect's structure is a minimum from a search about one site. It needn't be the lowest there, nor its charge the stable one. Its O are matched to the perfect film's by the least movement, which also names any vacant site, and a distance from the defect is from the nearest of that site and its H. r²SCAN and LAK are meta-GGAs, and HSE06 is a screened hybrid. A shift is a core electron's binding energy, as XPS sees it, less its element's mean in the perfect cell. An initial-state shift has no hole, and is that of the depth of r²SCAN's 1s level, for the metals too. A shift with the hole comes from the cost in total energy of taking an electron from one atom's O 1s, In 3d, Ga 2p or Zn 2p shell and out of the cell, while the valence electrons relax, without spin, and the atoms and the other core electrons are held. That cost less the 1s level's depth is set against its mean over eight O, or two atoms of that metal, drawn at random from the perfect cell, and the difference is added to the initial-state shift. A defect's cell is aligned with the perfect one on the levels of the half of the atoms that lie furthest from the defect. The atoms described are any hydroxyl's O, the nearest metal to any H on metal and, where electrons are trapped, the nearby metal or pair of metals whose spheres gain most s electrons in r²SCAN. Beside an H, those must also match the metals that hold the electrons in our DFT code. If that leaves no O or no metal, the most changed one is added, which is that within 4 Å whose 1s level the defect moves most, up or down. In, Ga and Zn count as bonded to O within 2.65, 2.35 and 2.5 Å, and to H within 2.45, 2.2 and 2.25, and H to O within 1.3. An initial-state shift can have the wrong sign beside a defect: in our first 450 or so defects, r²SCAN's hole added 0.4 to 1.0 eV at a hydroxyl, and took 0.3 to 1.0 eV from a metal with trapped electrons, 0.2 ± 0.1 from a hydride's metal and 0.1 ± 0.2 from an O beside a vacancy. The few drawn atoms leave the zero of the shifts with a hole unsure by about 0.04 eV, or 8% of a shift of 0.5 eV. In five defects' cells, a cutoff of 600 eV or four k-points moved r²SCAN's shifts by at most 0.01 eV, or 2% of their mean size. Between gases, such shifts were within about 5% of those of PySCF with all electrons, though each metal had only two or three gases. No larger cell was tried, and no second code has repeated a film. Against hydroxyls' measured O 1s shifts in eight crystalline hydroxides and oxyhydroxides, r²SCAN's were 14% (0.16 eV) off on average, mostly too small, which passes our bar of 25%. LAK's and HSE06's were 12% off. In amorphous InGaZnO₄, ZnGa₂O₄ and ZnAl₂O₄, seven separations of O 1s from a metal's line, less the same in that metal's own oxide, were 92% (0.23 eV) off in r²SCAN, which misses that bar, though the sources themselves scatter by 0.1 to 0.3 eV. The shifts of metal–metal bonds in GaSe and InSe had the right sign and were 33% too small, but are too few for a test. No shift at a vacancy or a hydride was checked."], "members": [{"member": "cell 1, site 134, In 3 (6 O)", "LAK": -0.21, "HSE06": -0.21}, {"member": "cell 1, site 86, In 0 (5 O)", "note": "Its form leaves a lasting rearrangement of the film. Its form lies over another that a wider search found at its site.", "r²SCAN": 0.12, "LAK": 0.09}, {"member": "cell 1, site 90, In 16 (5 O)", "note": "Its form lies over another that a wider search found at its site.", "r²SCAN": 0.43}, {"member": "cell 2, site 91, In 19 (5 O)", "note": "Its form leaves a lasting rearrangement of the film.", "r²SCAN": 0.39, "LAK": 0.38, "HSE06": 0.43}, {"member": "cell 3, site 73, In 23 (6 O)", "r²SCAN": 0.4}, {"member": "cell 3, site 80, In 0 (6 O)", "r²SCAN": -0.18, "LAK": -0.2}, {"member": "cell 6, site 159, In 22 (5 O)", "note": "Its form leaves a lasting rearrangement of the film. Its form lies over another that a wider search found at its site.", "LAK": 0.15, "HSE06": 0.2}, {"member": "cell 6, site 84, In 18 (5 O)", "r²SCAN": 0.68, "HSE06": 0.73}, {"member": "cell 8, site 118, In 12 (5 O)", "note": "Its form leaves a lasting rearrangement of the film.", "HSE06": 0.12}, {"member": "cell 8, site 164, In 0 (6 O)", "note": "Its form leaves a lasting rearrangement of the film.", "r²SCAN": 0.08, "LAK": 0.08, "HSE06": 0.06}]}, {"quantity": "the In 3d shift of the nearest metal to an H on metal at charge −1, with the hole, in eV", "methods_and_checks": ["Plane-wave PAW DFT in VASP 6.6.1, with the potentials In_d, Ga_d_GW, Zn, O and H, at 450 eV, in a periodic amorphous cell of about 72 metal atoms, made self-consistent at the one k-point (¼, ¼, ¼). Each run begins with a rough one in PBEsol, which in a charged cell gives a BRMIX warning, as it starts from neutral atoms. Every run is a single point at a structure that r²SCAN relaxed in our DFT code, in a cell that a learned potential had quenched. A defect's structure is a minimum from a search about one site. It needn't be the lowest there, nor its charge the stable one. Its O are matched to the perfect film's by the least movement, which also names any vacant site, and a distance from the defect is from the nearest of that site and its H. r²SCAN and LAK are meta-GGAs, and HSE06 is a screened hybrid. A shift is a core electron's binding energy, as XPS sees it, less its element's mean in the perfect cell. An initial-state shift has no hole, and is that of the depth of r²SCAN's 1s level, for the metals too. A shift with the hole comes from the cost in total energy of taking an electron from one atom's O 1s, In 3d, Ga 2p or Zn 2p shell and out of the cell, while the valence electrons relax, without spin, and the atoms and the other core electrons are held. That cost less the 1s level's depth is set against its mean over eight O, or two atoms of that metal, drawn at random from the perfect cell, and the difference is added to the initial-state shift. A defect's cell is aligned with the perfect one on the levels of the half of the atoms that lie furthest from the defect. The atoms described are any hydroxyl's O, the nearest metal to any H on metal and, where electrons are trapped, the nearby metal or pair of metals whose spheres gain most s electrons in r²SCAN. Beside an H, those must also match the metals that hold the electrons in our DFT code. If that leaves no O or no metal, the most changed one is added, which is that within 4 Å whose 1s level the defect moves most, up or down. In, Ga and Zn count as bonded to O within 2.65, 2.35 and 2.5 Å, and to H within 2.45, 2.2 and 2.25, and H to O within 1.3. An initial-state shift can have the wrong sign beside a defect: in our first 450 or so defects, r²SCAN's hole added 0.4 to 1.0 eV at a hydroxyl, and took 0.3 to 1.0 eV from a metal with trapped electrons, 0.2 ± 0.1 from a hydride's metal and 0.1 ± 0.2 from an O beside a vacancy. The few drawn atoms leave the zero of the shifts with a hole unsure by about 0.04 eV, or 8% of a shift of 0.5 eV. In five defects' cells, a cutoff of 600 eV or four k-points moved r²SCAN's shifts by at most 0.01 eV, or 2% of their mean size. Between gases, such shifts were within about 5% of those of PySCF with all electrons, though each metal had only two or three gases. No larger cell was tried, and no second code has repeated a film. Against hydroxyls' measured O 1s shifts in eight crystalline hydroxides and oxyhydroxides, r²SCAN's were 14% (0.16 eV) off on average, mostly too small, which passes our bar of 25%. LAK's and HSE06's were 12% off. In amorphous InGaZnO₄, ZnGa₂O₄ and ZnAl₂O₄, seven separations of O 1s from a metal's line, less the same in that metal's own oxide, were 92% (0.23 eV) off in r²SCAN, which misses that bar, though the sources themselves scatter by 0.1 to 0.3 eV. The shifts of metal–metal bonds in GaSe and InSe had the right sign and were 33% too small, but are too few for a test. No shift at a vacancy or a hydride was checked."], "members": [{"member": "cell 1, site 134, In 6 (4 O and 1 H)", "note": "Its form is of a sort that usually isn't the lowest at this charge.", "r²SCAN": 0.03, "LAK": 0.01, "HSE06": 0.01}, {"member": "cell 1, site 137, In 10 (5 O and 1 H)", "note": "Its form is of a sort that usually isn't the lowest at this charge.", "r²SCAN": -0.06, "LAK": -0.07, "HSE06": -0.07}, {"member": "cell 1, site 86, In 12 (5 O and 1 H)", "note": "Its form is of a sort that usually isn't the lowest at this charge.", "LAK": -0.36, "HSE06": -0.39}, {"member": "cell 2, site 108, In 0 (5 O and 1 H)", "note": "Its form leaves a lasting rearrangement of the film. Its form is of a sort that usually isn't the lowest at this charge.", "HSE06": 0.44}, {"member": "cell 2, site 127, In 11 (5 O and 1 H)", "note": "Its form is of a sort that usually isn't the lowest at this charge. Its form relaxes to another structure in HSE06.", "r²SCAN": -0.06, "LAK": -0.08, "HSE06": -0.08}, {"member": "cell 2, site 139, In 15 (4 O and 1 H)", "note": "Its form is of a sort that usually isn't the lowest at this charge.", "LAK": -0.21, "HSE06": -0.18}, {"member": "cell 3, site 164, In 12 (5 O and 1 H)", "note": "Its form is of a sort that usually isn't the lowest at this charge.", "r²SCAN": -0.21, "LAK": -0.23, "HSE06": -0.22}, {"member": "cell 3, site 73, In 4 (6 O and 1 H)", "note": "Its form is of a sort that usually isn't the lowest at this charge.", "r²SCAN": -0.02, "LAK": -0.02, "HSE06": -0.01}, {"member": "cell 4, site 126, In 11 (3 O and 1 H)", "note": "Its form leaves a lasting rearrangement of the film. Its form is of a sort that usually isn't the lowest at this charge.", "r²SCAN": -0.05, "LAK": -0.08, "HSE06": -0.06}, {"member": "cell 4, site 80, In 22 (5 O and 1 H)", "note": "Its form is of a sort that usually isn't the lowest at this charge.", "LAK": -0.28, "HSE06": -0.26}, {"member": "cell 6, site 74, In 20 (4 O and 1 H)", "note": "Its form leaves a lasting rearrangement of the film. Its form is of a sort that usually isn't the lowest at this charge.", "LAK": -0.16, "HSE06": -0.15}, {"note": "Its form is of a sort that usually isn't the lowest at this charge.", "LAK": -0.12}, {"note": "Its form is of a sort that usually isn't the lowest at this charge.", "LAK": -0.58}, {"member": "cell 8, site 164, In 1 (4 O and 1 H)", "note": "Its form leaves a lasting rearrangement of the film. Its form is of a sort that usually isn't the lowest at this charge.", "r²SCAN": -0.33, "LAK": -0.4}, {"member": "cell 8, site 84, In 13 (4 O and 1 H)", "note": "Its form leaves a lasting rearrangement of the film. Its form is of a sort that usually isn't the lowest at this charge.", "HSE06": -0.68}]}, {"quantity": "the O 1s shift of a hydroxyl's O at charge −1 (with two electrons trapped on metals), with the hole, in eV", "methods_and_checks": ["Plane-wave PAW DFT in VASP 6.6.1, with the potentials In_d, Ga_d_GW, Zn, O and H, at 450 eV, in a periodic amorphous cell of about 72 metal atoms, made self-consistent at the one k-point (¼, ¼, ¼). Each run begins with a rough one in PBEsol, which in a charged cell gives a BRMIX warning, as it starts from neutral atoms. Every run is a single point at a structure that r²SCAN relaxed in our DFT code, in a cell that a learned potential had quenched. A defect's structure is a minimum from a search about one site. It needn't be the lowest there, nor its charge the stable one. Its O are matched to the perfect film's by the least movement, which also names any vacant site, and a distance from the defect is from the nearest of that site and its H. r²SCAN and LAK are meta-GGAs, and HSE06 is a screened hybrid. A shift is a core electron's binding energy, as XPS sees it, less its element's mean in the perfect cell. An initial-state shift has no hole, and is that of the depth of r²SCAN's 1s level, for the metals too. A shift with the hole comes from the cost in total energy of taking an electron from one atom's O 1s, In 3d, Ga 2p or Zn 2p shell and out of the cell, while the valence electrons relax, without spin, and the atoms and the other core electrons are held. That cost less the 1s level's depth is set against its mean over eight O, or two atoms of that metal, drawn at random from the perfect cell, and the difference is added to the initial-state shift. A defect's cell is aligned with the perfect one on the levels of the half of the atoms that lie furthest from the defect. The atoms described are any hydroxyl's O, the nearest metal to any H on metal and, where electrons are trapped, the nearby metal or pair of metals whose spheres gain most s electrons in r²SCAN. Beside an H, those must also match the metals that hold the electrons in our DFT code. If that leaves no O or no metal, the most changed one is added, which is that within 4 Å whose 1s level the defect moves most, up or down. In, Ga and Zn count as bonded to O within 2.65, 2.35 and 2.5 Å, and to H within 2.45, 2.2 and 2.25, and H to O within 1.3. An initial-state shift can have the wrong sign beside a defect: in our first 450 or so defects, r²SCAN's hole added 0.4 to 1.0 eV at a hydroxyl, and took 0.3 to 1.0 eV from a metal with trapped electrons, 0.2 ± 0.1 from a hydride's metal and 0.1 ± 0.2 from an O beside a vacancy. The few drawn atoms leave the zero of the shifts with a hole unsure by about 0.04 eV, or 8% of a shift of 0.5 eV. In five defects' cells, a cutoff of 600 eV or four k-points moved r²SCAN's shifts by at most 0.01 eV, or 2% of their mean size. Between gases, such shifts were within about 5% of those of PySCF with all electrons, though each metal had only two or three gases. No larger cell was tried, and no second code has repeated a film. Against hydroxyls' measured O 1s shifts in eight crystalline hydroxides and oxyhydroxides, r²SCAN's were 14% (0.16 eV) off on average, mostly too small, which passes our bar of 25%. LAK's and HSE06's were 12% off. In amorphous InGaZnO₄, ZnGa₂O₄ and ZnAl₂O₄, seven separations of O 1s from a metal's line, less the same in that metal's own oxide, were 92% (0.23 eV) off in r²SCAN, which misses that bar, though the sources themselves scatter by 0.1 to 0.3 eV. The shifts of metal–metal bonds in GaSe and InSe had the right sign and were 33% too small, but are too few for a test. No shift at a vacancy or a hydride was checked."], "members": [{"member": "cell 1, site 134, O 115 (In3)", "note": "Its form is shallow in r²SCAN, and may ionise in a larger cell. Its form is of a sort that in HSE06 is almost never as stable as charge +1, except in Ga-rich films with no In.", "r²SCAN": 0.97, "LAK": 1.06, "HSE06": 0.93}, {"member": "cell 1, site 137, O 115 (In2)", "note": "Its form leaves a lasting rearrangement of the film. Its form is of a sort that in HSE06 is almost never as stable as charge +1, except in Ga-rich films with no In.", "HSE06": 0.74}, {"note": "Its form is shallow in r²SCAN, and may ionise in a larger cell. Its form is of a sort that in HSE06 is almost never as stable as charge +1, except in Ga-rich films with no In.", "r²SCAN": 0.49}, {"member": "cell 1, site 90, O 133 (In2Ga)", "note": "Its form is of a sort that in HSE06 is almost never as stable as charge +1, except in Ga-rich films with no In.", "r²SCAN": 0.87, "LAK": 0.98, "HSE06": 0.85}, {"member": "cell 2, site 108, O 76 (In2Ga)", "note": "Its form leaves a lasting rearrangement of the film. Its form is of a sort that in HSE06 is almost never as stable as charge +1, except in Ga-rich films with no In.", "r²SCAN": 0.89, "LAK": 0.99, "HSE06": 0.87}, {"member": "cell 2, site 127, O 150 (InGaZn)", "note": "Its form is of a sort that in HSE06 is almost never as stable as charge +1, except in Ga-rich films with no In.", "r²SCAN": 1.11, "LAK": 1.2, "HSE06": 1.1}, {"member": "cell 2, site 139, O 139 (InGa)", "note": "Its form is of a sort that in HSE06 is almost never as stable as charge +1, except in Ga-rich films with no In.", "r²SCAN": 0.51, "HSE06": 0.5}, {"member": "cell 2, site 91, O 103 (In2Zn)", "note": "Its form leaves a lasting rearrangement of the film. Its form is of a sort that in HSE06 is almost never as stable as charge +1, except in Ga-rich films with no In.", "r²SCAN": 0.88, "LAK": 0.94, "HSE06": 0.85}, {"note": "Its form is shallow in r²SCAN, and may ionise in a larger cell. Its form lies over another that a wider search found at its site. Its form is of a sort that in HSE06 is almost never as stable as charge +1, except in Ga-rich films with no In.", "r²SCAN": 0.88, "LAK": 0.96, "HSE06": 0.9}, {"member": "cell 3, site 164, O 167 (In2Zn)", "note": "Its form leaves a lasting rearrangement of the film. Its form is of a sort that in HSE06 is almost never as stable as charge +1, except in Ga-rich films with no In.", "r²SCAN": 0.97, "LAK": 1.07, "HSE06": 0.96}, {"member": "cell 3, site 73, O 89 (In2)", "note": "Its form is of a sort that in HSE06 is almost never as stable as charge +1, except in Ga-rich films with no In. Its form relaxes to another structure in HSE06.", "LAK": 0.23, "HSE06": 0.09}, {"member": "cell 3, site 80, O 157 (InGaZn)", "note": "Its form is shallow in r²SCAN, and may ionise in a larger cell. Its form lies over another that a wider search found at its site. Its form is of a sort that in HSE06 is almost never as stable as charge +1, except in Ga-rich films with no In.", "r²SCAN": 1.71, "LAK": 1.79, "HSE06": 1.7}, {"member": "cell 4, site 114, O 104 (In2Zn)", "note": "Its form leaves a lasting rearrangement of the film. Its form is of a sort that in HSE06 is almost never as stable as charge +1, except in Ga-rich films with no In.", "LAK": 1.83, "HSE06": 1.76}, {"member": "cell 4, site 126, O 149 (InGa)", "note": "Its form is shallow in r²SCAN, and may ionise in a larger cell. Its form leaves a lasting rearrangement of the film. Its form lies over another that a wider search found at its site. Its form is of a sort that in HSE06 is almost never as stable as charge +1, except in Ga-rich films with no In.", "r²SCAN": 1.57, "LAK": 1.68, "HSE06": 1.62}, {"member": "cell 4, site 142, O 78 (InGa)", "note": "Its form leaves a lasting rearrangement of the film. Its form is of a sort that in HSE06 is almost never as stable as charge +1, except in Ga-rich films with no In.", "r²SCAN": 0.97, "LAK": 1.11, "HSE06": 0.96}, {"member": "cell 4, site 80, O 92 (In2Ga)", "note": "Its form is shallow in r²SCAN, and may ionise in a larger cell. Its form is of a sort that in HSE06 is almost never as stable as charge +1, except in Ga-rich films with no In.", "r²SCAN": 2.14, "LAK": 2.29, "HSE06": 2.2}, {"member": "cell 5, site 118, O 161 (InGaZn)", "note": "Its form is shallow in r²SCAN, and may ionise in a larger cell. Its form lies over another that a wider search found at its site. Its form is of a sort that in HSE06 is almost never as stable as charge +1, except in Ga-rich films with no In.", "r²SCAN": 0.98, "LAK": 1.08, "HSE06": 0.93}, {"member": "cell 5, site 70, O 70 (InZn2)", "note": "Its form is shallow in r²SCAN, and may ionise in a larger cell. Its form leaves a lasting rearrangement of the film. Its form is of a sort that in HSE06 is almost never as stable as charge +1, except in Ga-rich films with no In."}, {"member": "cell 5, site 84, O 116 (In2Zn)", "note": "Its form is shallow in r²SCAN, and may ionise in a larger cell. Its form is of a sort that in HSE06 is almost never as stable as charge +1, except in Ga-rich films with no In.", "r²SCAN": 0.08, "HSE06": 0.01}, {"member": "cell 5, site 90, O 90 (In2Ga)", "note": "Its form is shallow in r²SCAN, and may ionise in a larger cell. Its form is of a sort that in HSE06 is almost never as stable as charge +1, except in Ga-rich films with no In.", "r²SCAN": 1.29, "LAK": 1.42, "HSE06": 1.27}, {"note": "Its form lies over another that a wider search found at its site. Its form is of a sort that in HSE06 is almost never as stable as charge +1, except in Ga-rich films with no In. Its form relaxes to another structure in HSE06.", "r²SCAN": 0.55, "HSE06": 0.49}, {"member": "cell 6, site 159, O 126 (In3)", "note": "Its form leaves a lasting rearrangement of the film. Its form is of a sort that in HSE06 is almost never as stable as charge +1, except in Ga-rich films with no In. Its form relaxes to another structure in HSE06."}, {"note": "Its form is of a sort that in HSE06 is almost never as stable as charge +1, except in Ga-rich films with no In.", "r²SCAN": 1.39, "LAK": 1.5, "HSE06": 1.37}, {"member": "cell 6, site 84, O 155 (InGa)", "note": "Its form is of a sort that in HSE06 is almost never as stable as charge +1, except in Ga-rich films with no In.", "r²SCAN": 2.15, "LAK": 2.28, "HSE06": 2.17}, {"note": "Its form is of a sort that in HSE06 is almost never as stable as charge +1, except in Ga-rich films with no In."}, {"note": "Its form is of a sort that in HSE06 is almost never as stable as charge +1, except in Ga-rich films with no In."}, {"note": "Its form is of a sort that in HSE06 is almost never as stable as charge +1, except in Ga-rich films with no In.", "r²SCAN": 0.48, "LAK": 0.58}, {"note": "Its form leaves a lasting rearrangement of the film. Its form is of a sort that in HSE06 is almost never as stable as charge +1, except in Ga-rich films with no In."}, {"member": "cell 8, site 118, O 90 (InGaZn)", "note": "Its form leaves a lasting rearrangement of the film. Its form lies over another that a wider search found at its site. Its form is of a sort that in HSE06 is almost never as stable as charge +1, except in Ga-rich films with no In.", "LAK": 1.32, "HSE06": 1.18}, {"member": "cell 8, site 157, O 152 (In3)", "note": "Its form leaves a lasting rearrangement of the film. Its form lies over another that a wider search found at its site. Its form is of a sort that in HSE06 is almost never as stable as charge +1, except in Ga-rich films with no In. Its form relaxes to another structure in HSE06.", "r²SCAN": 1.09, "HSE06": 1.09}, {"member": "cell 8, site 157, from a search of the whole cell, O 152 (In2)", "note": "Its form leaves a lasting rearrangement of the film. Its form is of a sort that in HSE06 is almost never as stable as charge +1, except in Ga-rich films with no In.", "r²SCAN": 0.8, "LAK": 0.95}, {"member": "cell 8, site 164, O 146 (GaZn2)", "note": "Its form is of a sort that in HSE06 is almost never as stable as charge +1, except in Ga-rich films with no In.", "r²SCAN": 0.97, "LAK": 1.05, "HSE06": 0.93}, {"member": "cell 8, site 84, O 84 (In3)", "note": "Its form leaves a lasting rearrangement of the film. Its form is of a sort that in HSE06 is almost never as stable as charge +1, except in Ga-rich films with no In.", "r²SCAN": 0.81, "LAK": 0.94, "HSE06": 0.8}]}, {"quantity": "the O 1s shift of a hydroxyl's O at charge +1, with the hole, in eV", "methods_and_checks": ["Plane-wave PAW DFT in VASP 6.6.1, with the potentials In_d, Ga_d_GW, Zn, O and H, at 450 eV, in a periodic amorphous cell of about 72 metal atoms, made self-consistent at the one k-point (¼, ¼, ¼). Each run begins with a rough one in PBEsol, which in a charged cell gives a BRMIX warning, as it starts from neutral atoms. Every run is a single point at a structure that r²SCAN relaxed in our DFT code, in a cell that a learned potential had quenched. A defect's structure is a minimum from a search about one site. It needn't be the lowest there, nor its charge the stable one. Its O are matched to the perfect film's by the least movement, which also names any vacant site, and a distance from the defect is from the nearest of that site and its H. r²SCAN and LAK are meta-GGAs, and HSE06 is a screened hybrid. A shift is a core electron's binding energy, as XPS sees it, less its element's mean in the perfect cell. An initial-state shift has no hole, and is that of the depth of r²SCAN's 1s level, for the metals too. A shift with the hole comes from the cost in total energy of taking an electron from one atom's O 1s, In 3d, Ga 2p or Zn 2p shell and out of the cell, while the valence electrons relax, without spin, and the atoms and the other core electrons are held. That cost less the 1s level's depth is set against its mean over eight O, or two atoms of that metal, drawn at random from the perfect cell, and the difference is added to the initial-state shift. A defect's cell is aligned with the perfect one on the levels of the half of the atoms that lie furthest from the defect. The atoms described are any hydroxyl's O, the nearest metal to any H on metal and, where electrons are trapped, the nearby metal or pair of metals whose spheres gain most s electrons in r²SCAN. Beside an H, those must also match the metals that hold the electrons in our DFT code. If that leaves no O or no metal, the most changed one is added, which is that within 4 Å whose 1s level the defect moves most, up or down. In, Ga and Zn count as bonded to O within 2.65, 2.35 and 2.5 Å, and to H within 2.45, 2.2 and 2.25, and H to O within 1.3. An initial-state shift can have the wrong sign beside a defect: in our first 450 or so defects, r²SCAN's hole added 0.4 to 1.0 eV at a hydroxyl, and took 0.3 to 1.0 eV from a metal with trapped electrons, 0.2 ± 0.1 from a hydride's metal and 0.1 ± 0.2 from an O beside a vacancy. The few drawn atoms leave the zero of the shifts with a hole unsure by about 0.04 eV, or 8% of a shift of 0.5 eV. In five defects' cells, a cutoff of 600 eV or four k-points moved r²SCAN's shifts by at most 0.01 eV, or 2% of their mean size. Between gases, such shifts were within about 5% of those of PySCF with all electrons, though each metal had only two or three gases. No larger cell was tried, and no second code has repeated a film. Against hydroxyls' measured O 1s shifts in eight crystalline hydroxides and oxyhydroxides, r²SCAN's were 14% (0.16 eV) off on average, mostly too small, which passes our bar of 25%. LAK's and HSE06's were 12% off. In amorphous InGaZnO₄, ZnGa₂O₄ and ZnAl₂O₄, seven separations of O 1s from a metal's line, less the same in that metal's own oxide, were 92% (0.23 eV) off in r²SCAN, which misses that bar, though the sources themselves scatter by 0.1 to 0.3 eV. The shifts of metal–metal bonds in GaSe and InSe had the right sign and were 33% too small, but are too few for a test. No shift at a vacancy or a hydride was checked."], "members": [{"r²SCAN": 1.29, "HSE06": 1.27}, {"member": "cell 1, site 137, O 89 (GaZn)", "note": "Its form leaves a lasting rearrangement of the film.", "r²SCAN": 0.95, "LAK": 1.04, "HSE06": 0.94}, {"member": "cell 1, site 86, O 122 (InGa)", "note": "Its form leaves a lasting rearrangement of the film. Its form lies over another that a wider search found at its site.", "r²SCAN": 1.42, "LAK": 1.53, "HSE06": 1.44}, {"member": "cell 1, site 90, O 165 (In3)", "note": "Its form lies over another that a wider search found at its site.", "r²SCAN": 1.5, "LAK": 1.66, "HSE06": 1.53}, {"member": "cell 1, site 90, from a later search, O 167 (In3)", "note": "Its form leaves a lasting rearrangement of the film.", "r²SCAN": 0.33, "HSE06": 0.31}, {"member": "cell 2, site 108, O 141 (GaZn)", "LAK": 1.6, "HSE06": 1.48}, {"member": "cell 2, site 127, O 127 (GaZn)", "note": "Its form leaves a lasting rearrangement of the film.", "LAK": 1.87, "HSE06": 1.75}, {"member": "cell 2, site 139, O 99 (In2Zn)", "LAK": 0.93}, {"member": "cell 2, site 91, O 87 (In2Ga)", "note": "Its form leaves a lasting rearrangement of the film.", "r²SCAN": 1.81, "LAK": 1.94, "HSE06": 1.86}, {"member": "cell 3, site 164, O 164 (InZn)", "r²SCAN": 1.23, "LAK": 1.36, "HSE06": 1.24}, {"member": "cell 3, site 80, O 121 (InGa)", "r²SCAN": 1.01, "HSE06": 1.01}, {"member": "cell 4, site 114, O 99 (InGa)", "note": "Its form leaves a lasting rearrangement of the film.", "r²SCAN": 0.99, "LAK": 1.11, "HSE06": 1.0}, {"member": "cell 4, site 126, O 141 (InGaZn)", "r²SCAN": 1.7, "LAK": 1.84}, {"member": "cell 4, site 142, O 146 (InGaZn)", "r²SCAN": 1.87, "LAK": 1.98, "HSE06": 1.91}, {"member": "cell 4, site 80, O 92 (In2Ga)", "r²SCAN": 2.24, "LAK": 2.38, "HSE06": 2.29}, {"member": "cell 5, site 118, O 76 (In2Ga)", "r²SCAN": 1.61, "LAK": 1.75, "HSE06": 1.59}, {"member": "cell 5, site 70, O 70 (InZn2)", "r²SCAN": 1.38, "LAK": 1.5, "HSE06": 1.38}, {"member": "cell 5, site 84, O 150 (Ga2Zn)", "r²SCAN": 1.59, "LAK": 1.71, "HSE06": 1.58}, {"member": "cell 5, site 90, O 154 (InZn)", "note": "Its form leaves a lasting rearrangement of the film.", "r²SCAN": 0.7, "LAK": 0.84, "HSE06": 0.67}, {"member": "cell 6, site 159, O 126 (In2)", "note": "Its form leaves a lasting rearrangement of the film. Its form lies over another that a wider search found at its site.", "r²SCAN": 0.99, "LAK": 1.12, "HSE06": 1.0}, {"r²SCAN": 1.27, "LAK": 1.38, "HSE06": 1.25}, {"member": "cell 6, site 84, O 72 (InGa)", "LAK": 1.59, "HSE06": 1.48}, {"r²SCAN": 1.84, "LAK": 1.96, "HSE06": 1.84}, {"member": "cell 7, site 162, O 142 (InGaZn)", "r²SCAN": 1.98, "LAK": 2.1, "HSE06": 2.0}, {"member": "cell 7, site 88, O 151 (InZn)", "r²SCAN": 1.35, "LAK": 1.49, "HSE06": 1.35}, {"member": "cell 8, site 118, O 93 (In2Zn)", "note": "Its form leaves a lasting rearrangement of the film.", "r²SCAN": 1.07, "LAK": 1.2, "HSE06": 1.05}, {"member": "cell 8, site 157, O 127 (Ga2)", "r²SCAN": 1.69, "LAK": 1.81, "HSE06": 1.7}, {"member": "cell 8, site 164, O 101 (In3)", "note": "Its form leaves a lasting rearrangement of the film.", "r²SCAN": 1.26, "LAK": 1.38, "HSE06": 1.28}, {"member": "cell 8, site 84, O 89 (InZn2)", "r²SCAN": 1.58, "LAK": 1.69, "HSE06": 1.58}]}, {"quantity": "the O 1s shift of the most changed O within 4 Å at charge −1, with the hole, in eV", "methods_and_checks": ["Plane-wave PAW DFT in VASP 6.6.1, with the potentials In_d, Ga_d_GW, Zn, O and H, at 450 eV, in a periodic amorphous cell of about 72 metal atoms, made self-consistent at the one k-point (¼, ¼, ¼). Each run begins with a rough one in PBEsol, which in a charged cell gives a BRMIX warning, as it starts from neutral atoms. Every run is a single point at a structure that r²SCAN relaxed in our DFT code, in a cell that a learned potential had quenched. A defect's structure is a minimum from a search about one site. It needn't be the lowest there, nor its charge the stable one. Its O are matched to the perfect film's by the least movement, which also names any vacant site, and a distance from the defect is from the nearest of that site and its H. r²SCAN and LAK are meta-GGAs, and HSE06 is a screened hybrid. A shift is a core electron's binding energy, as XPS sees it, less its element's mean in the perfect cell. An initial-state shift has no hole, and is that of the depth of r²SCAN's 1s level, for the metals too. A shift with the hole comes from the cost in total energy of taking an electron from one atom's O 1s, In 3d, Ga 2p or Zn 2p shell and out of the cell, while the valence electrons relax, without spin, and the atoms and the other core electrons are held. That cost less the 1s level's depth is set against its mean over eight O, or two atoms of that metal, drawn at random from the perfect cell, and the difference is added to the initial-state shift. A defect's cell is aligned with the perfect one on the levels of the half of the atoms that lie furthest from the defect. The atoms described are any hydroxyl's O, the nearest metal to any H on metal and, where electrons are trapped, the nearby metal or pair of metals whose spheres gain most s electrons in r²SCAN. Beside an H, those must also match the metals that hold the electrons in our DFT code. If that leaves no O or no metal, the most changed one is added, which is that within 4 Å whose 1s level the defect moves most, up or down. In, Ga and Zn count as bonded to O within 2.65, 2.35 and 2.5 Å, and to H within 2.45, 2.2 and 2.25, and H to O within 1.3. An initial-state shift can have the wrong sign beside a defect: in our first 450 or so defects, r²SCAN's hole added 0.4 to 1.0 eV at a hydroxyl, and took 0.3 to 1.0 eV from a metal with trapped electrons, 0.2 ± 0.1 from a hydride's metal and 0.1 ± 0.2 from an O beside a vacancy. The few drawn atoms leave the zero of the shifts with a hole unsure by about 0.04 eV, or 8% of a shift of 0.5 eV. In five defects' cells, a cutoff of 600 eV or four k-points moved r²SCAN's shifts by at most 0.01 eV, or 2% of their mean size. Between gases, such shifts were within about 5% of those of PySCF with all electrons, though each metal had only two or three gases. No larger cell was tried, and no second code has repeated a film. Against hydroxyls' measured O 1s shifts in eight crystalline hydroxides and oxyhydroxides, r²SCAN's were 14% (0.16 eV) off on average, mostly too small, which passes our bar of 25%. LAK's and HSE06's were 12% off. In amorphous InGaZnO₄, ZnGa₂O₄ and ZnAl₂O₄, seven separations of O 1s from a metal's line, less the same in that metal's own oxide, were 92% (0.23 eV) off in r²SCAN, which misses that bar, though the sources themselves scatter by 0.1 to 0.3 eV. The shifts of metal–metal bonds in GaSe and InSe had the right sign and were 33% too small, but are too few for a test. No shift at a vacancy or a hydride was checked."], "members": [{"member": "cell 1, site 134, O 82 (InGaZn)", "note": "Its form is of a sort that usually isn't the lowest at this charge.", "r²SCAN": -0.28, "LAK": -0.31, "HSE06": -0.31}, {"member": "cell 1, site 137, O 143 (InGaZn2)", "note": "Its form is of a sort that usually isn't the lowest at this charge.", "r²SCAN": -0.26, "LAK": -0.32, "HSE06": -0.29}, {"member": "cell 1, site 86, O 86 (InGa)", "note": "Its form is of a sort that usually isn't the lowest at this charge.", "r²SCAN": -0.8, "LAK": -0.8, "HSE06": -0.84}, {"member": "cell 1, site 90, O 90 (In2Ga)", "note": "Its form is of a sort that usually isn't the lowest at this charge.", "r²SCAN": -0.89, "LAK": -0.91, "HSE06": -0.93}, {"member": "cell 2, site 108, O 108 (In3Ga)", "note": "Its form leaves a lasting rearrangement of the film. Its form is of a sort that usually isn't the lowest at this charge.", "r²SCAN": 0.05, "LAK": 0.04, "HSE06": 0.07}, {"member": "cell 2, site 127, O 149 (InGa2)", "note": "Its form is of a sort that usually isn't the lowest at this charge. Its form relaxes to another structure in HSE06.", "r²SCAN": -0.01, "LAK": -0.03, "HSE06": -0.01}, {"member": "cell 2, site 139, O 112 (In2Ga)", "note": "Its form is of a sort that usually isn't the lowest at this charge.", "r²SCAN": -0.4}, {"member": "cell 2, site 91, O 103 (InGaZn)", "note": "Its form leaves a lasting rearrangement of the film. Its form is of a sort that usually isn't the lowest at this charge.", "LAK": -0.73, "HSE06": -0.7}, {"note": "Its form is of a sort that usually isn't the lowest at this charge.", "r²SCAN": -0.07, "LAK": -0.06, "HSE06": -0.08}, {"member": "cell 3, site 164, O 167 (In2Zn)", "note": "Its form is of a sort that usually isn't the lowest at this charge.", "r²SCAN": -0.94, "LAK": -0.95, "HSE06": -0.98}, {"note": "Its form is of a sort that usually isn't the lowest at this charge.", "r²SCAN": -0.78, "LAK": -0.81, "HSE06": -0.8}, {"note": "Its form leaves a lasting rearrangement of the film. Its form is of a sort that usually isn't the lowest at this charge.", "r²SCAN": -0.29, "LAK": -0.31, "HSE06": -0.29}, {"member": "cell 4, site 114, O 99 (InGaZn)", "note": "Its form leaves a lasting rearrangement of the film. Its form is of a sort that usually isn't the lowest at this charge.", "LAK": -0.58}, {"member": "cell 4, site 126, O 91 (In3)", "note": "Its form leaves a lasting rearrangement of the film. Its form is of a sort that usually isn't the lowest at this charge.", "r²SCAN": -1.0, "LAK": -1.0, "HSE06": -1.01}, {"member": "cell 4, site 142, O 167 (In2Ga)", "note": "Its form is of a sort that usually isn't the lowest at this charge.", "LAK": -0.38}, {"member": "cell 4, site 80, O 127 (In3)", "note": "Its form is of a sort that usually isn't the lowest at this charge.", "LAK": -0.6, "HSE06": -0.58}, {"member": "cell 5, site 118, O 140 (InGa2)", "note": "Its form is of a sort that usually isn't the lowest at this charge.", "HSE06": -0.65}, {"member": "cell 5, site 70, O 112 (In3Zn)", "note": "Its form leaves a lasting rearrangement of the film. Its form is of a sort that usually isn't the lowest at this charge.", "r²SCAN": 0.58, "LAK": 0.6}, {"member": "cell 5, site 84, O 141 (In2GaZn)", "note": "Its form is of a sort that usually isn't the lowest at this charge.", "r²SCAN": -0.55, "LAK": -0.55, "HSE06": -0.58}, {"member": "cell 5, site 90, O 154 (InZn2)", "note": "Its form leaves a lasting rearrangement of the film. Its form is of a sort that usually isn't the lowest at this charge.", "r²SCAN": -0.85, "LAK": -0.88, "HSE06": -0.92}, {"note": "Its form is of a sort that usually isn't the lowest at this charge.", "r²SCAN": 0.81, "LAK": 0.8}, {"member": "cell 6, site 159, O 79 (In3)", "note": "Its form is of a sort that usually isn't the lowest at this charge.", "LAK": -0.28, "HSE06": -0.23}, {"member": "cell 6, site 74, O 88 (Ga2Zn)", "note": "Its form leaves a lasting rearrangement of the film. Its form is of a sort that usually isn't the lowest at this charge.", "r²SCAN": -0.52}, {"member": "cell 6, site 84, O 94 (In3Ga)", "note": "Its form leaves a lasting rearrangement of the film. Its form is of a sort that usually isn't the lowest at this charge.", "r²SCAN": -0.23, "HSE06": -0.22}, {"note": "Its form is of a sort that usually isn't the lowest at this charge.", "r²SCAN": -0.44, "LAK": -0.43}, {"note": "Its form is of a sort that usually isn't the lowest at this charge.", "r²SCAN": -0.88, "LAK": -0.91, "HSE06": -0.89}, {"member": "cell 7, site 162, O 75 (Ga2)", "note": "Its form is of a sort that usually isn't the lowest at this charge.", "r²SCAN": -0.26, "HSE06": -0.28}, {"member": "cell 7, site 88, O 113 (Ga2Zn2)", "note": "Its form leaves a lasting rearrangement of the film. Its form is of a sort that usually isn't the lowest at this charge.", "r²SCAN": 0.52, "LAK": 0.51, "HSE06": 0.52}, {"member": "cell 8, site 118, O 118 (In3Ga)", "note": "Its form is of a sort that usually isn't the lowest at this charge.", "r²SCAN": -0.48, "LAK": -0.51, "HSE06": -0.5}, {"member": "cell 8, site 157, O 139 (InGaZn)", "note": "Its form is of a sort that usually isn't the lowest at this charge.", "r²SCAN": -0.16, "LAK": -0.16, "HSE06": -0.18}, {"member": "cell 8, site 164, O 92 (InGa2)", "note": "Its form leaves a lasting rearrangement of the film. Its form is of a sort that usually isn't the lowest at this charge.", "r²SCAN": 0.01, "LAK": 0.01, "HSE06": 0.01}, {"member": "cell 8, site 84, O 89 (InZn2)", "note": "Its form leaves a lasting rearrangement of the film. Its form is of a sort that usually isn't the lowest at this charge.", "r²SCAN": -0.7, "LAK": -0.74}]}, {"quantity": "the Ga 2p shift of the most changed metal within 4 Å at charge +1, with the hole, in eV", "methods_and_checks": ["Plane-wave PAW DFT in VASP 6.6.1, with the potentials In_d, Ga_d_GW, Zn, O and H, at 450 eV, in a periodic amorphous cell of about 72 metal atoms, made self-consistent at the one k-point (¼, ¼, ¼). Each run begins with a rough one in PBEsol, which in a charged cell gives a BRMIX warning, as it starts from neutral atoms. Every run is a single point at a structure that r²SCAN relaxed in our DFT code, in a cell that a learned potential had quenched. A defect's structure is a minimum from a search about one site. It needn't be the lowest there, nor its charge the stable one. Its O are matched to the perfect film's by the least movement, which also names any vacant site, and a distance from the defect is from the nearest of that site and its H. r²SCAN and LAK are meta-GGAs, and HSE06 is a screened hybrid. A shift is a core electron's binding energy, as XPS sees it, less its element's mean in the perfect cell. An initial-state shift has no hole, and is that of the depth of r²SCAN's 1s level, for the metals too. A shift with the hole comes from the cost in total energy of taking an electron from one atom's O 1s, In 3d, Ga 2p or Zn 2p shell and out of the cell, while the valence electrons relax, without spin, and the atoms and the other core electrons are held. That cost less the 1s level's depth is set against its mean over eight O, or two atoms of that metal, drawn at random from the perfect cell, and the difference is added to the initial-state shift. A defect's cell is aligned with the perfect one on the levels of the half of the atoms that lie furthest from the defect. The atoms described are any hydroxyl's O, the nearest metal to any H on metal and, where electrons are trapped, the nearby metal or pair of metals whose spheres gain most s electrons in r²SCAN. Beside an H, those must also match the metals that hold the electrons in our DFT code. If that leaves no O or no metal, the most changed one is added, which is that within 4 Å whose 1s level the defect moves most, up or down. In, Ga and Zn count as bonded to O within 2.65, 2.35 and 2.5 Å, and to H within 2.45, 2.2 and 2.25, and H to O within 1.3. An initial-state shift can have the wrong sign beside a defect: in our first 450 or so defects, r²SCAN's hole added 0.4 to 1.0 eV at a hydroxyl, and took 0.3 to 1.0 eV from a metal with trapped electrons, 0.2 ± 0.1 from a hydride's metal and 0.1 ± 0.2 from an O beside a vacancy. The few drawn atoms leave the zero of the shifts with a hole unsure by about 0.04 eV, or 8% of a shift of 0.5 eV. In five defects' cells, a cutoff of 600 eV or four k-points moved r²SCAN's shifts by at most 0.01 eV, or 2% of their mean size. Between gases, such shifts were within about 5% of those of PySCF with all electrons, though each metal had only two or three gases. No larger cell was tried, and no second code has repeated a film. Against hydroxyls' measured O 1s shifts in eight crystalline hydroxides and oxyhydroxides, r²SCAN's were 14% (0.16 eV) off on average, mostly too small, which passes our bar of 25%. LAK's and HSE06's were 12% off. In amorphous InGaZnO₄, ZnGa₂O₄ and ZnAl₂O₄, seven separations of O 1s from a metal's line, less the same in that metal's own oxide, were 92% (0.23 eV) off in r²SCAN, which misses that bar, though the sources themselves scatter by 0.1 to 0.3 eV. The shifts of metal–metal bonds in GaSe and InSe had the right sign and were 33% too small, but are too few for a test. No shift at a vacancy or a hydride was checked."], "members": [{"member": "cell 1, site 137, Ga 46 (4 O)", "note": "Its form leaves a lasting rearrangement of the film.", "LAK": -0.1}, {"member": "cell 2, site 108, Ga 52 (4 O)", "r²SCAN": 0.18, "LAK": 0.18}, {"member": "cell 2, site 127, Ga 35 (4 O)", "note": "Its form leaves a lasting rearrangement of the film.", "LAK": 0.43}, {"member": "cell 4, site 114, Ga 31 (4 O)", "note": "Its form leaves a lasting rearrangement of the film.", "HSE06": 0.48}, {"member": "cell 4, site 126, Ga 55 (5 O)", "LAK": 0.47}, {"member": "cell 4, site 142, Ga 35 (4 O)", "LAK": 0.71}, {"member": "cell 4, site 80, Ga 47 (4 O)", "r²SCAN": 0.94, "LAK": 0.97, "HSE06": 0.99}, {"member": "cell 5, site 118, Ga 29 (5 O)", "HSE06": 0.67}, {"member": "cell 5, site 84, Ga 44 (5 O)", "r²SCAN": 0.16, "LAK": 0.18, "HSE06": 0.16}, {"member": "cell 7, site 162, Ga 36 (4 O)", "r²SCAN": 0.31, "LAK": 0.33, "HSE06": 0.33}, {"member": "cell 8, site 157, Ga 46 (4 O)", "r²SCAN": 0.1, "LAK": 0.09, "HSE06": 0.09}]}, {"quantity": "the Ga 2p shift of the nearest metal to an H on metal at charge −1, with the hole, in eV", "methods_and_checks": ["Plane-wave PAW DFT in VASP 6.6.1, with the potentials In_d, Ga_d_GW, Zn, O and H, at 450 eV, in a periodic amorphous cell of about 72 metal atoms, made self-consistent at the one k-point (¼, ¼, ¼). Each run begins with a rough one in PBEsol, which in a charged cell gives a BRMIX warning, as it starts from neutral atoms. Every run is a single point at a structure that r²SCAN relaxed in our DFT code, in a cell that a learned potential had quenched. A defect's structure is a minimum from a search about one site. It needn't be the lowest there, nor its charge the stable one. Its O are matched to the perfect film's by the least movement, which also names any vacant site, and a distance from the defect is from the nearest of that site and its H. r²SCAN and LAK are meta-GGAs, and HSE06 is a screened hybrid. A shift is a core electron's binding energy, as XPS sees it, less its element's mean in the perfect cell. An initial-state shift has no hole, and is that of the depth of r²SCAN's 1s level, for the metals too. A shift with the hole comes from the cost in total energy of taking an electron from one atom's O 1s, In 3d, Ga 2p or Zn 2p shell and out of the cell, while the valence electrons relax, without spin, and the atoms and the other core electrons are held. That cost less the 1s level's depth is set against its mean over eight O, or two atoms of that metal, drawn at random from the perfect cell, and the difference is added to the initial-state shift. A defect's cell is aligned with the perfect one on the levels of the half of the atoms that lie furthest from the defect. The atoms described are any hydroxyl's O, the nearest metal to any H on metal and, where electrons are trapped, the nearby metal or pair of metals whose spheres gain most s electrons in r²SCAN. Beside an H, those must also match the metals that hold the electrons in our DFT code. If that leaves no O or no metal, the most changed one is added, which is that within 4 Å whose 1s level the defect moves most, up or down. In, Ga and Zn count as bonded to O within 2.65, 2.35 and 2.5 Å, and to H within 2.45, 2.2 and 2.25, and H to O within 1.3. An initial-state shift can have the wrong sign beside a defect: in our first 450 or so defects, r²SCAN's hole added 0.4 to 1.0 eV at a hydroxyl, and took 0.3 to 1.0 eV from a metal with trapped electrons, 0.2 ± 0.1 from a hydride's metal and 0.1 ± 0.2 from an O beside a vacancy. The few drawn atoms leave the zero of the shifts with a hole unsure by about 0.04 eV, or 8% of a shift of 0.5 eV. In five defects' cells, a cutoff of 600 eV or four k-points moved r²SCAN's shifts by at most 0.01 eV, or 2% of their mean size. Between gases, such shifts were within about 5% of those of PySCF with all electrons, though each metal had only two or three gases. No larger cell was tried, and no second code has repeated a film. Against hydroxyls' measured O 1s shifts in eight crystalline hydroxides and oxyhydroxides, r²SCAN's were 14% (0.16 eV) off on average, mostly too small, which passes our bar of 25%. LAK's and HSE06's were 12% off. In amorphous InGaZnO₄, ZnGa₂O₄ and ZnAl₂O₄, seven separations of O 1s from a metal's line, less the same in that metal's own oxide, were 92% (0.23 eV) off in r²SCAN, which misses that bar, though the sources themselves scatter by 0.1 to 0.3 eV. The shifts of metal–metal bonds in GaSe and InSe had the right sign and were 33% too small, but are too few for a test. No shift at a vacancy or a hydride was checked."], "members": [{"member": "cell 1, site 90, Ga 49 (4 O and 1 H)", "note": "Its form is of a sort that usually isn't the lowest at this charge.", "LAK": -0.26, "HSE06": -0.28}, {"note": "Its form is of a sort that usually isn't the lowest at this charge.", "r²SCAN": -0.4}, {"member": "cell 3, site 80, Ga 28 (4 O and 1 H)", "note": "Its form leaves a lasting rearrangement of the film. Its form is of a sort that usually isn't the lowest at this charge.", "LAK": -0.16}, {"member": "cell 4, site 114, Ga 31 (3 O and 1 H)", "note": "Its form leaves a lasting rearrangement of the film. Its form is of a sort that usually isn't the lowest at this charge.", "r²SCAN": 0.32, "LAK": 0.31, "HSE06": 0.33}, {"member": "cell 4, site 142, Ga 36 (3 O and 1 H)", "note": "Its form is of a sort that usually isn't the lowest at this charge."}, {"member": "cell 5, site 118, Ga 41 (4 O and 1 H)", "note": "Its form is of a sort that usually isn't the lowest at this charge.", "r²SCAN": -0.44, "LAK": -0.43}, {"member": "cell 5, site 70, Ga 55 (4 O and 1 H)", "note": "Its form leaves a lasting rearrangement of the film. Its form is of a sort that usually isn't the lowest at this charge.", "r²SCAN": -0.15, "LAK": -0.1, "HSE06": -0.18}, {"note": "Its form is of a sort that usually isn't the lowest at this charge.", "LAK": 0.29, "HSE06": 0.26}, {"member": "cell 6, site 84, Ga 36 (3 O and 1 H)", "note": "Its form leaves a lasting rearrangement of the film. Its form is of a sort that usually isn't the lowest at this charge.", "r²SCAN": -0.08, "LAK": -0.1}, {"member": "cell 7, site 162, Ga 52 (4 O and 1 H)", "note": "Its form is of a sort that usually isn't the lowest at this charge.", "LAK": -0.15}]}, {"quantity": "the Zn 2p shift of the most changed metal within 4 Å at charge +1, with the hole, in eV", "methods_and_checks": ["Plane-wave PAW DFT in VASP 6.6.1, with the potentials In_d, Ga_d_GW, Zn, O and H, at 450 eV, in a periodic amorphous cell of about 72 metal atoms, made self-consistent at the one k-point (¼, ¼, ¼). Each run begins with a rough one in PBEsol, which in a charged cell gives a BRMIX warning, as it starts from neutral atoms. Every run is a single point at a structure that r²SCAN relaxed in our DFT code, in a cell that a learned potential had quenched. A defect's structure is a minimum from a search about one site. It needn't be the lowest there, nor its charge the stable one. Its O are matched to the perfect film's by the least movement, which also names any vacant site, and a distance from the defect is from the nearest of that site and its H. r²SCAN and LAK are meta-GGAs, and HSE06 is a screened hybrid. A shift is a core electron's binding energy, as XPS sees it, less its element's mean in the perfect cell. An initial-state shift has no hole, and is that of the depth of r²SCAN's 1s level, for the metals too. A shift with the hole comes from the cost in total energy of taking an electron from one atom's O 1s, In 3d, Ga 2p or Zn 2p shell and out of the cell, while the valence electrons relax, without spin, and the atoms and the other core electrons are held. That cost less the 1s level's depth is set against its mean over eight O, or two atoms of that metal, drawn at random from the perfect cell, and the difference is added to the initial-state shift. A defect's cell is aligned with the perfect one on the levels of the half of the atoms that lie furthest from the defect. The atoms described are any hydroxyl's O, the nearest metal to any H on metal and, where electrons are trapped, the nearby metal or pair of metals whose spheres gain most s electrons in r²SCAN. Beside an H, those must also match the metals that hold the electrons in our DFT code. If that leaves no O or no metal, the most changed one is added, which is that within 4 Å whose 1s level the defect moves most, up or down. In, Ga and Zn count as bonded to O within 2.65, 2.35 and 2.5 Å, and to H within 2.45, 2.2 and 2.25, and H to O within 1.3. An initial-state shift can have the wrong sign beside a defect: in our first 450 or so defects, r²SCAN's hole added 0.4 to 1.0 eV at a hydroxyl, and took 0.3 to 1.0 eV from a metal with trapped electrons, 0.2 ± 0.1 from a hydride's metal and 0.1 ± 0.2 from an O beside a vacancy. The few drawn atoms leave the zero of the shifts with a hole unsure by about 0.04 eV, or 8% of a shift of 0.5 eV. In five defects' cells, a cutoff of 600 eV or four k-points moved r²SCAN's shifts by at most 0.01 eV, or 2% of their mean size. Between gases, such shifts were within about 5% of those of PySCF with all electrons, though each metal had only two or three gases. No larger cell was tried, and no second code has repeated a film. Against hydroxyls' measured O 1s shifts in eight crystalline hydroxides and oxyhydroxides, r²SCAN's were 14% (0.16 eV) off on average, mostly too small, which passes our bar of 25%. LAK's and HSE06's were 12% off. In amorphous InGaZnO₄, ZnGa₂O₄ and ZnAl₂O₄, seven separations of O 1s from a metal's line, less the same in that metal's own oxide, were 92% (0.23 eV) off in r²SCAN, which misses that bar, though the sources themselves scatter by 0.1 to 0.3 eV. The shifts of metal–metal bonds in GaSe and InSe had the right sign and were 33% too small, but are too few for a test. No shift at a vacancy or a hydride was checked."], "members": [{"member": "cell 1, site 90, from a later search, Zn 56 (4 O)", "note": "Its form leaves a lasting rearrangement of the film.", "LAK": 0.44, "HSE06": 0.44}, {"member": "cell 2, site 139, Zn 67 (4 O)", "r²SCAN": 0.21, "HSE06": 0.22}, {"LAK": -0.3}, {"member": "cell 3, site 164, Zn 69 (4 O)", "r²SCAN": 0.31, "LAK": 0.29}, {"member": "cell 5, site 70, Zn 63 (4 O)", "LAK": -0.33, "HSE06": -0.29}, {"member": "cell 5, site 90, Zn 60 (4 O)", "note": "Its form leaves a lasting rearrangement of the film.", "r²SCAN": 0.33}, {"LAK": 0.08}, {"member": "cell 6, site 74, Zn 61 (4 O)", "HSE06": -0.16}, {"r²SCAN": 0.68, "LAK": 0.74}, {"member": "cell 7, site 88, Zn 62 (4 O)", "LAK": 0.28, "HSE06": 0.3}, {"member": "cell 8, site 84, Zn 67 (4 O)", "LAK": 0.09}]}, {"quantity": "the Ga 2p shift of a metal with a share of the trapped electrons at charge −1 (with two electrons trapped on metals), with the hole, in eV", "methods_and_checks": ["Plane-wave PAW DFT in VASP 6.6.1, with the potentials In_d, Ga_d_GW, Zn, O and H, at 450 eV, in a periodic amorphous cell of about 72 metal atoms, made self-consistent at the one k-point (¼, ¼, ¼). Each run begins with a rough one in PBEsol, which in a charged cell gives a BRMIX warning, as it starts from neutral atoms. Every run is a single point at a structure that r²SCAN relaxed in our DFT code, in a cell that a learned potential had quenched. A defect's structure is a minimum from a search about one site. It needn't be the lowest there, nor its charge the stable one. Its O are matched to the perfect film's by the least movement, which also names any vacant site, and a distance from the defect is from the nearest of that site and its H. r²SCAN and LAK are meta-GGAs, and HSE06 is a screened hybrid. A shift is a core electron's binding energy, as XPS sees it, less its element's mean in the perfect cell. An initial-state shift has no hole, and is that of the depth of r²SCAN's 1s level, for the metals too. A shift with the hole comes from the cost in total energy of taking an electron from one atom's O 1s, In 3d, Ga 2p or Zn 2p shell and out of the cell, while the valence electrons relax, without spin, and the atoms and the other core electrons are held. That cost less the 1s level's depth is set against its mean over eight O, or two atoms of that metal, drawn at random from the perfect cell, and the difference is added to the initial-state shift. A defect's cell is aligned with the perfect one on the levels of the half of the atoms that lie furthest from the defect. The atoms described are any hydroxyl's O, the nearest metal to any H on metal and, where electrons are trapped, the nearby metal or pair of metals whose spheres gain most s electrons in r²SCAN. Beside an H, those must also match the metals that hold the electrons in our DFT code. If that leaves no O or no metal, the most changed one is added, which is that within 4 Å whose 1s level the defect moves most, up or down. In, Ga and Zn count as bonded to O within 2.65, 2.35 and 2.5 Å, and to H within 2.45, 2.2 and 2.25, and H to O within 1.3. An initial-state shift can have the wrong sign beside a defect: in our first 450 or so defects, r²SCAN's hole added 0.4 to 1.0 eV at a hydroxyl, and took 0.3 to 1.0 eV from a metal with trapped electrons, 0.2 ± 0.1 from a hydride's metal and 0.1 ± 0.2 from an O beside a vacancy. The few drawn atoms leave the zero of the shifts with a hole unsure by about 0.04 eV, or 8% of a shift of 0.5 eV. In five defects' cells, a cutoff of 600 eV or four k-points moved r²SCAN's shifts by at most 0.01 eV, or 2% of their mean size. Between gases, such shifts were within about 5% of those of PySCF with all electrons, though each metal had only two or three gases. No larger cell was tried, and no second code has repeated a film. Against hydroxyls' measured O 1s shifts in eight crystalline hydroxides and oxyhydroxides, r²SCAN's were 14% (0.16 eV) off on average, mostly too small, which passes our bar of 25%. LAK's and HSE06's were 12% off. In amorphous InGaZnO₄, ZnGa₂O₄ and ZnAl₂O₄, seven separations of O 1s from a metal's line, less the same in that metal's own oxide, were 92% (0.23 eV) off in r²SCAN, which misses that bar, though the sources themselves scatter by 0.1 to 0.3 eV. The shifts of metal–metal bonds in GaSe and InSe had the right sign and were 33% too small, but are too few for a test. No shift at a vacancy or a hydride was checked."], "members": [{"member": "cell 2, site 139, Ga 34 (3 O)", "note": "Its form is of a sort that in HSE06 is almost never as stable as charge +1, except in Ga-rich films with no In.", "LAK": -0.47}, {"member": "cell 2, site 91, Ga 34 (3 O)", "note": "Its form leaves a lasting rearrangement of the film. Its form is of a sort that in HSE06 is almost never as stable as charge +1, except in Ga-rich films with no In."}, {"note": "Its form is shallow in r²SCAN, and may ionise in a larger cell. Its form lies over another that a wider search found at its site. Its form is of a sort that in HSE06 is almost never as stable as charge +1, except in Ga-rich films with no In.", "LAK": -0.74, "HSE06": -0.73}, {"member": "cell 3, site 73, Ga 45 (3 O)", "note": "Its form is of a sort that in HSE06 is almost never as stable as charge +1, except in Ga-rich films with no In. Its form relaxes to another structure in HSE06."}, {"member": "cell 5, site 70, Ga 33 (3 O)", "note": "Its form is shallow in r²SCAN, and may ionise in a larger cell. Its form leaves a lasting rearrangement of the film. Its form is of a sort that in HSE06 is almost never as stable as charge +1, except in Ga-rich films with no In.", "r²SCAN": -0.5, "LAK": -0.5}, {"member": "cell 5, site 84, Ga 46 (3 O)", "note": "Its form is shallow in r²SCAN, and may ionise in a larger cell. Its form is of a sort that in HSE06 is almost never as stable as charge +1, except in Ga-rich films with no In.", "LAK": -0.55, "HSE06": -0.6}, {"note": "Its form lies over another that a wider search found at its site. Its form is of a sort that in HSE06 is almost never as stable as charge +1, except in Ga-rich films with no In. Its form relaxes to another structure in HSE06.", "r²SCAN": -0.51}, {"member": "cell 6, site 84, Ga 36 (3 O)", "note": "Its form is of a sort that in HSE06 is almost never as stable as charge +1, except in Ga-rich films with no In.", "r²SCAN": -0.65, "LAK": -0.71}, {"note": "Its form is of a sort that in HSE06 is almost never as stable as charge +1, except in Ga-rich films with no In."}, {"member": "cell 8, site 84, Ga 50 (3 O)", "note": "Its form leaves a lasting rearrangement of the film. Its form is of a sort that in HSE06 is almost never as stable as charge +1, except in Ga-rich films with no In.", "r²SCAN": -0.79}]}, {"quantity": "the Zn 2p shift of the nearest metal to an H on metal at charge −1, with the hole, in eV", "methods_and_checks": ["Plane-wave PAW DFT in VASP 6.6.1, with the potentials In_d, Ga_d_GW, Zn, O and H, at 450 eV, in a periodic amorphous cell of about 72 metal atoms, made self-consistent at the one k-point (¼, ¼, ¼). Each run begins with a rough one in PBEsol, which in a charged cell gives a BRMIX warning, as it starts from neutral atoms. Every run is a single point at a structure that r²SCAN relaxed in our DFT code, in a cell that a learned potential had quenched. A defect's structure is a minimum from a search about one site. It needn't be the lowest there, nor its charge the stable one. Its O are matched to the perfect film's by the least movement, which also names any vacant site, and a distance from the defect is from the nearest of that site and its H. r²SCAN and LAK are meta-GGAs, and HSE06 is a screened hybrid. A shift is a core electron's binding energy, as XPS sees it, less its element's mean in the perfect cell. An initial-state shift has no hole, and is that of the depth of r²SCAN's 1s level, for the metals too. A shift with the hole comes from the cost in total energy of taking an electron from one atom's O 1s, In 3d, Ga 2p or Zn 2p shell and out of the cell, while the valence electrons relax, without spin, and the atoms and the other core electrons are held. That cost less the 1s level's depth is set against its mean over eight O, or two atoms of that metal, drawn at random from the perfect cell, and the difference is added to the initial-state shift. A defect's cell is aligned with the perfect one on the levels of the half of the atoms that lie furthest from the defect. The atoms described are any hydroxyl's O, the nearest metal to any H on metal and, where electrons are trapped, the nearby metal or pair of metals whose spheres gain most s electrons in r²SCAN. Beside an H, those must also match the metals that hold the electrons in our DFT code. If that leaves no O or no metal, the most changed one is added, which is that within 4 Å whose 1s level the defect moves most, up or down. In, Ga and Zn count as bonded to O within 2.65, 2.35 and 2.5 Å, and to H within 2.45, 2.2 and 2.25, and H to O within 1.3. An initial-state shift can have the wrong sign beside a defect: in our first 450 or so defects, r²SCAN's hole added 0.4 to 1.0 eV at a hydroxyl, and took 0.3 to 1.0 eV from a metal with trapped electrons, 0.2 ± 0.1 from a hydride's metal and 0.1 ± 0.2 from an O beside a vacancy. The few drawn atoms leave the zero of the shifts with a hole unsure by about 0.04 eV, or 8% of a shift of 0.5 eV. In five defects' cells, a cutoff of 600 eV or four k-points moved r²SCAN's shifts by at most 0.01 eV, or 2% of their mean size. Between gases, such shifts were within about 5% of those of PySCF with all electrons, though each metal had only two or three gases. No larger cell was tried, and no second code has repeated a film. Against hydroxyls' measured O 1s shifts in eight crystalline hydroxides and oxyhydroxides, r²SCAN's were 14% (0.16 eV) off on average, mostly too small, which passes our bar of 25%. LAK's and HSE06's were 12% off. In amorphous InGaZnO₄, ZnGa₂O₄ and ZnAl₂O₄, seven separations of O 1s from a metal's line, less the same in that metal's own oxide, were 92% (0.23 eV) off in r²SCAN, which misses that bar, though the sources themselves scatter by 0.1 to 0.3 eV. The shifts of metal–metal bonds in GaSe and InSe had the right sign and were 33% too small, but are too few for a test. No shift at a vacancy or a hydride was checked."], "members": [{"member": "cell 2, site 91, Zn 68 (3 O and 1 H)", "note": "Its form leaves a lasting rearrangement of the film. Its form is of a sort that usually isn't the lowest at this charge.", "LAK": -0.16}, {"member": "cell 5, site 84, Zn 58 (5 O and 1 H)", "note": "Its form is of a sort that usually isn't the lowest at this charge.", "LAK": -0.26, "HSE06": -0.29}, {"member": "cell 5, site 90, Zn 62 (3 O and 1 H)", "note": "Its form leaves a lasting rearrangement of the film. Its form is of a sort that usually isn't the lowest at this charge.", "LAK": -0.22, "HSE06": -0.16}, {"member": "cell 6, site 159, Zn 63 (2 O and 1 H)", "note": "Its form is of a sort that usually isn't the lowest at this charge.", "LAK": 0.68, "HSE06": 0.73}, {"member": "cell 7, site 88, Zn 56 (3 O and 1 H)", "note": "Its form leaves a lasting rearrangement of the film. Its form is of a sort that usually isn't the lowest at this charge.", "r²SCAN": 0.29, "LAK": 0.31, "HSE06": 0.31}, {"member": "cell 8, site 118, Zn 59 (4 O and 1 H)", "note": "Its form is of a sort that usually isn't the lowest at this charge.", "HSE06": -0.43}, {"member": "cell 8, site 157, Zn 61 (4 O and 1 H)", "note": "Its form is of a sort that usually isn't the lowest at this charge.", "r²SCAN": -0.07, "LAK": -0.12, "HSE06": -0.12}]}, {"quantity": "the Zn 2p shift of a metal with a share of the trapped electrons at charge −1 (with two electrons trapped on metals), with the hole, in eV", "methods_and_checks": ["Plane-wave PAW DFT in VASP 6.6.1, with the potentials In_d, Ga_d_GW, Zn, O and H, at 450 eV, in a periodic amorphous cell of about 72 metal atoms, made self-consistent at the one k-point (¼, ¼, ¼). Each run begins with a rough one in PBEsol, which in a charged cell gives a BRMIX warning, as it starts from neutral atoms. Every run is a single point at a structure that r²SCAN relaxed in our DFT code, in a cell that a learned potential had quenched. A defect's structure is a minimum from a search about one site. It needn't be the lowest there, nor its charge the stable one. Its O are matched to the perfect film's by the least movement, which also names any vacant site, and a distance from the defect is from the nearest of that site and its H. r²SCAN and LAK are meta-GGAs, and HSE06 is a screened hybrid. A shift is a core electron's binding energy, as XPS sees it, less its element's mean in the perfect cell. An initial-state shift has no hole, and is that of the depth of r²SCAN's 1s level, for the metals too. A shift with the hole comes from the cost in total energy of taking an electron from one atom's O 1s, In 3d, Ga 2p or Zn 2p shell and out of the cell, while the valence electrons relax, without spin, and the atoms and the other core electrons are held. That cost less the 1s level's depth is set against its mean over eight O, or two atoms of that metal, drawn at random from the perfect cell, and the difference is added to the initial-state shift. A defect's cell is aligned with the perfect one on the levels of the half of the atoms that lie furthest from the defect. The atoms described are any hydroxyl's O, the nearest metal to any H on metal and, where electrons are trapped, the nearby metal or pair of metals whose spheres gain most s electrons in r²SCAN. Beside an H, those must also match the metals that hold the electrons in our DFT code. If that leaves no O or no metal, the most changed one is added, which is that within 4 Å whose 1s level the defect moves most, up or down. In, Ga and Zn count as bonded to O within 2.65, 2.35 and 2.5 Å, and to H within 2.45, 2.2 and 2.25, and H to O within 1.3. An initial-state shift can have the wrong sign beside a defect: in our first 450 or so defects, r²SCAN's hole added 0.4 to 1.0 eV at a hydroxyl, and took 0.3 to 1.0 eV from a metal with trapped electrons, 0.2 ± 0.1 from a hydride's metal and 0.1 ± 0.2 from an O beside a vacancy. The few drawn atoms leave the zero of the shifts with a hole unsure by about 0.04 eV, or 8% of a shift of 0.5 eV. In five defects' cells, a cutoff of 600 eV or four k-points moved r²SCAN's shifts by at most 0.01 eV, or 2% of their mean size. Between gases, such shifts were within about 5% of those of PySCF with all electrons, though each metal had only two or three gases. No larger cell was tried, and no second code has repeated a film. Against hydroxyls' measured O 1s shifts in eight crystalline hydroxides and oxyhydroxides, r²SCAN's were 14% (0.16 eV) off on average, mostly too small, which passes our bar of 25%. LAK's and HSE06's were 12% off. In amorphous InGaZnO₄, ZnGa₂O₄ and ZnAl₂O₄, seven separations of O 1s from a metal's line, less the same in that metal's own oxide, were 92% (0.23 eV) off in r²SCAN, which misses that bar, though the sources themselves scatter by 0.1 to 0.3 eV. The shifts of metal–metal bonds in GaSe and InSe had the right sign and were 33% too small, but are too few for a test. No shift at a vacancy or a hydride was checked."], "members": [{"member": "cell 4, site 142, Zn 62 (3 O)", "note": "Its form leaves a lasting rearrangement of the film. Its form is of a sort that in HSE06 is almost never as stable as charge +1, except in Ga-rich films with no In.", "r²SCAN": -0.26, "LAK": -0.32, "HSE06": -0.3}, {"member": "cell 5, site 70, Zn 59 (3 O)", "note": "Its form is shallow in r²SCAN, and may ionise in a larger cell. Its form leaves a lasting rearrangement of the film. Its form is of a sort that in HSE06 is almost never as stable as charge +1, except in Ga-rich films with no In."}, {"member": "cell 5, site 90, Zn 61 (3 O)", "note": "Its form is shallow in r²SCAN, and may ionise in a larger cell. Its form is of a sort that in HSE06 is almost never as stable as charge +1, except in Ga-rich films with no In.", "HSE06": -0.28}, {"member": "cell 5, site 90, Zn 68 (3 O)", "note": "Its form is shallow in r²SCAN, and may ionise in a larger cell. Its form is of a sort that in HSE06 is almost never as stable as charge +1, except in Ga-rich films with no In.", "r²SCAN": -0.21, "LAK": -0.28, "HSE06": -0.32}, {"member": "cell 7, site 162, Zn 66 (3 O)", "note": "Its form is of a sort that in HSE06 is almost never as stable as charge +1, except in Ga-rich films with no In.", "r²SCAN": -0.28, "HSE06": -0.31}, {"member": "cell 8, site 157, Zn 56 (3 O)", "note": "Its form leaves a lasting rearrangement of the film. Its form lies over another that a wider search found at its site. Its form is of a sort that in HSE06 is almost never as stable as charge +1, except in Ga-rich films with no In. Its form relaxes to another structure in HSE06.", "r²SCAN": -0.09, "LAK": -0.16}]}]}